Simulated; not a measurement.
{"series": "XPS shifts: added H atoms in amorphous In–Ga–Zn oxide (In:Ga:Zn = 3:2:1)", "what_changes": "the site", "about": "These values are gathered from the members' own records, and the series may have further members that aren't given here. A pair of members is compared in the methods that have both. The methods disagree on it if two put it in opposite orders, each by more than any stated margin, and it's otherwise too close to tell if one is within that margin. Signs are counted likewise. A percentage is null where the mean size is within the margin. Agreement between methods doesn't show that they're right.", "quantities": [{"quantity": "the change from the perfect film in the mean initial-state shift of the O within 4 Å of the defect at charge −1, in eV", "methods_and_checks": ["Plane-wave PAW DFT in VASP 6.6.1, with the potentials In_d, Ga_d_GW, Zn, O and H, at 450 eV, in a periodic amorphous cell of about 72 metal atoms, made self-consistent at the one k-point (¼, ¼, ¼). Each run begins with a rough one in PBEsol, which in a charged cell gives a BRMIX warning, as it starts from neutral atoms. Every run is a single point at a structure that r²SCAN relaxed in our DFT code, in a cell that a learned potential had quenched. A defect's structure is a minimum from a search about one site. It needn't be the lowest there, nor its charge the stable one. The cell has one defect for about 100 O, and a uniform background cancels any charge. Its O are matched to the perfect film's by the least movement, which also names any vacant site, and a distance from the defect is from the nearest of that site and its H. r²SCAN and LAK are meta-GGAs, and HSE06 is a screened hybrid. A shift is a core electron's binding energy, as XPS sees it, less its element's mean in the perfect cell. An initial-state shift has no hole, and is that of the depth of r²SCAN's 1s level, for the metals too. A shift with the hole comes from the cost in total energy of taking an electron from one atom's O 1s, In 3d, Ga 2p or Zn 2p shell and out of the cell, while the valence electrons relax, without spin, and the atoms and the other core electrons are held. That cost less the 1s level's depth is set against its mean over eight O, or two atoms of that metal, drawn at random from the perfect cell, and the difference is added to the initial-state shift. A defect's cell is aligned with the perfect one on the levels of the half of the atoms that lie furthest from the defect. The atoms described are any hydroxyl's O, the nearest metal to any H on metal and, where electrons are trapped, the nearby metal or pair of metals whose spheres gain most s electrons in r²SCAN. Beside an H, those must also match the metals that hold the electrons in our DFT code. If that leaves no O or no metal, the most changed one is added, which is that within 4 Å whose 1s level the defect moves most, up or down. In, Ga and Zn count as bonded to O within 2.65, 2.35 and 2.5 Å, and to H within 2.45, 2.2 and 2.25, and H to O within 1.3. An initial-state shift can have the wrong sign beside a defect: in our first 450 or so defects, r²SCAN's hole added 0.4 to 1.0 eV at a hydroxyl, and took 0.3 to 1.0 eV from a metal with trapped electrons, 0.2 ± 0.1 from a hydride's metal and 0.1 ± 0.2 from an O beside a vacancy. Beside a charged defect that was alone, with no free carriers, the shifts would be roughly 0.2 eV higher for each positive charge and lower for each negative one, which can be 100% of them, and that isn't added. The few drawn atoms leave the zero of the shifts with a hole unsure by about 0.04 eV, or 8% of a shift of 0.5 eV. In five defects' cells, a cutoff of 600 eV or four k-points moved r²SCAN's shifts by at most 0.01 eV, or 2% of their mean size. Between gases, such shifts were within about 5% of those of PySCF with all electrons, though each metal had only two or three gases. No larger cell was tried, and no second code has repeated a film. Against hydroxyls' measured O 1s shifts in eight crystalline hydroxides and oxyhydroxides, r²SCAN's were 14% (0.16 eV) off on average, mostly too small, which passes our bar of 25%. LAK's and HSE06's were 12% off. In amorphous InGaZnO₄, ZnGa₂O₄ and ZnAl₂O₄, seven separations of O 1s from a metal's line, less the same in that metal's own oxide, were 92% (0.23 eV) off in r²SCAN, which misses that bar, though the sources themselves scatter by 0.1 to 0.3 eV. The shifts of metal–metal bonds in GaSe and InSe had the right sign and were 33% too small, but are too few for a test. No shift at a vacancy or a hydride was checked."], "members": [{"member": "cell 1, site 154", "note": "Its form lies over another that a wider search found at its site. Its form is of a sort that usually isn't the lowest at this charge."}, {"member": "cell 1, site 157", "note": "Its form is of a sort that usually isn't the lowest at this charge.", "r²SCAN": -0.19}, {"member": "cell 1, site 159", "note": "Its form is of a sort that usually isn't the lowest at this charge.", "r²SCAN": -0.2}, {"member": "cell 1, site 94", "note": "Its form leaves a lasting rearrangement of the film. Its form is of a sort that usually isn't the lowest at this charge.", "r²SCAN": -0.05}, {"member": "cell 2, site 109", "note": "Its form is of a sort that usually isn't the lowest at this charge. Its form relaxes to another structure in HSE06.", "r²SCAN": -0.03}, {"member": "cell 2, site 113", "note": "Its form leaves a lasting rearrangement of the film. Its form is of a sort that usually isn't the lowest at this charge.", "r²SCAN": -0.06}, {"member": "cell 2, site 170", "note": "Its form leaves a lasting rearrangement of the film. Its form is of a sort that usually isn't the lowest at this charge.", "r²SCAN": 0.0}, {"member": "cell 2, site 82", "note": "Its form is of a sort that usually isn't the lowest at this charge.", "r²SCAN": -0.04}, {"member": "cell 3, site 118", "note": "Its form leaves a lasting rearrangement of the film. Its form is of a sort that usually isn't the lowest at this charge.", "r²SCAN": -0.1}, {"member": "cell 3, site 121", "note": "Its form is of a sort that usually isn't the lowest at this charge."}, {"member": "cell 3, site 129", "note": "Its form is of a sort that usually isn't the lowest at this charge.", "r²SCAN": -0.1}, {"member": "cell 3, site 141", "note": "Its form leaves a lasting rearrangement of the film. Its form is of a sort that usually isn't the lowest at this charge.", "r²SCAN": -0.06}, {"member": "cell 4, site 122", "note": "Its form is of a sort that usually isn't the lowest at this charge."}, {"member": "cell 4, site 166", "note": "Its form is of a sort that usually isn't the lowest at this charge.", "r²SCAN": -0.1}, {"member": "cell 4, site 167", "note": "Its form is of a sort that usually isn't the lowest at this charge.", "r²SCAN": -0.2}, {"member": "cell 4, site 78", "note": "Its form is of a sort that usually isn't the lowest at this charge.", "r²SCAN": 0.02}, {"member": "cell 5, site 109", "note": "Its form is of a sort that usually isn't the lowest at this charge.", "r²SCAN": -0.1}, {"member": "cell 5, site 110", "note": "Its form is of a sort that usually isn't the lowest at this charge.", "r²SCAN": -0.2}, {"member": "cell 5, site 117", "note": "Its form is of a sort that usually isn't the lowest at this charge.", "r²SCAN": -0.13}, {"member": "cell 5, site 73", "note": "Its form is of a sort that usually isn't the lowest at this charge."}, {"member": "cell 6, site 108", "note": "Its form is of a sort that usually isn't the lowest at this charge.", "r²SCAN": -0.12}, {"member": "cell 6, site 118", "note": "Its form leaves a lasting rearrangement of the film. Its form is of a sort that usually isn't the lowest at this charge.", "r²SCAN": 0.04}, {"member": "cell 6, site 150", "note": "Its form is of a sort that usually isn't the lowest at this charge.", "r²SCAN": -0.06}, {"member": "cell 6, site 85", "note": "Its form is of a sort that usually isn't the lowest at this charge.", "r²SCAN": -0.13}, {"member": "cell 7, site 111", "note": "Its form is of a sort that usually isn't the lowest at this charge.", "r²SCAN": -0.07}, {"member": "cell 7, site 76", "note": "Its form leaves a lasting rearrangement of the film. Its form is of a sort that usually isn't the lowest at this charge.", "r²SCAN": 0.05}, {"member": "cell 7, site 78", "note": "Its form is of a sort that usually isn't the lowest at this charge.", "r²SCAN": -0.1}, {"member": "cell 7, site 80", "note": "Its form leaves a lasting rearrangement of the film. Its form is of a sort that usually isn't the lowest at this charge.", "r²SCAN": -0.11}, {"member": "cell 8, site 107", "note": "Its form is of a sort that usually isn't the lowest at this charge.", "r²SCAN": -0.17}, {"member": "cell 8, site 126", "note": "Its form leaves a lasting rearrangement of the film. Its form is of a sort that usually isn't the lowest at this charge.", "r²SCAN": -0.04}, {"member": "cell 8, site 129", "note": "Its form is of a sort that usually isn't the lowest at this charge.", "r²SCAN": -0.1}, {"member": "cell 8, site 85", "note": "Its form is of a sort that usually isn't the lowest at this charge.", "r²SCAN": -0.18}]}, {"quantity": "the change from the perfect film in the number of the cell's O with an initial-state shift of over +0.8 eV at charge −1", "methods_and_checks": ["Plane-wave PAW DFT in VASP 6.6.1, with the potentials In_d, Ga_d_GW, Zn, O and H, at 450 eV, in a periodic amorphous cell of about 72 metal atoms, made self-consistent at the one k-point (¼, ¼, ¼). Each run begins with a rough one in PBEsol, which in a charged cell gives a BRMIX warning, as it starts from neutral atoms. Every run is a single point at a structure that r²SCAN relaxed in our DFT code, in a cell that a learned potential had quenched. A defect's structure is a minimum from a search about one site. It needn't be the lowest there, nor its charge the stable one. The cell has one defect for about 100 O, and a uniform background cancels any charge. Its O are matched to the perfect film's by the least movement, which also names any vacant site, and a distance from the defect is from the nearest of that site and its H. r²SCAN and LAK are meta-GGAs, and HSE06 is a screened hybrid. A shift is a core electron's binding energy, as XPS sees it, less its element's mean in the perfect cell. An initial-state shift has no hole, and is that of the depth of r²SCAN's 1s level, for the metals too. A shift with the hole comes from the cost in total energy of taking an electron from one atom's O 1s, In 3d, Ga 2p or Zn 2p shell and out of the cell, while the valence electrons relax, without spin, and the atoms and the other core electrons are held. That cost less the 1s level's depth is set against its mean over eight O, or two atoms of that metal, drawn at random from the perfect cell, and the difference is added to the initial-state shift. A defect's cell is aligned with the perfect one on the levels of the half of the atoms that lie furthest from the defect. The atoms described are any hydroxyl's O, the nearest metal to any H on metal and, where electrons are trapped, the nearby metal or pair of metals whose spheres gain most s electrons in r²SCAN. Beside an H, those must also match the metals that hold the electrons in our DFT code. If that leaves no O or no metal, the most changed one is added, which is that within 4 Å whose 1s level the defect moves most, up or down. In, Ga and Zn count as bonded to O within 2.65, 2.35 and 2.5 Å, and to H within 2.45, 2.2 and 2.25, and H to O within 1.3. An initial-state shift can have the wrong sign beside a defect: in our first 450 or so defects, r²SCAN's hole added 0.4 to 1.0 eV at a hydroxyl, and took 0.3 to 1.0 eV from a metal with trapped electrons, 0.2 ± 0.1 from a hydride's metal and 0.1 ± 0.2 from an O beside a vacancy. Beside a charged defect that was alone, with no free carriers, the shifts would be roughly 0.2 eV higher for each positive charge and lower for each negative one, which can be 100% of them, and that isn't added. The few drawn atoms leave the zero of the shifts with a hole unsure by about 0.04 eV, or 8% of a shift of 0.5 eV. In five defects' cells, a cutoff of 600 eV or four k-points moved r²SCAN's shifts by at most 0.01 eV, or 2% of their mean size. Between gases, such shifts were within about 5% of those of PySCF with all electrons, though each metal had only two or three gases. No larger cell was tried, and no second code has repeated a film. Against hydroxyls' measured O 1s shifts in eight crystalline hydroxides and oxyhydroxides, r²SCAN's were 14% (0.16 eV) off on average, mostly too small, which passes our bar of 25%. LAK's and HSE06's were 12% off. In amorphous InGaZnO₄, ZnGa₂O₄ and ZnAl₂O₄, seven separations of O 1s from a metal's line, less the same in that metal's own oxide, were 92% (0.23 eV) off in r²SCAN, which misses that bar, though the sources themselves scatter by 0.1 to 0.3 eV. The shifts of metal–metal bonds in GaSe and InSe had the right sign and were 33% too small, but are too few for a test. No shift at a vacancy or a hydride was checked."], "members": [{"member": "cell 1, site 154", "note": "Its form lies over another that a wider search found at its site. Its form is of a sort that usually isn't the lowest at this charge.", "r²SCAN": 0.0}, {"member": "cell 1, site 157", "note": "Its form is of a sort that usually isn't the lowest at this charge.", "r²SCAN": 0.0}, {"member": "cell 1, site 159", "note": "Its form is of a sort that usually isn't the lowest at this charge.", "r²SCAN": 0.0}, {"member": "cell 1, site 94", "note": "Its form leaves a lasting rearrangement of the film. Its form is of a sort that usually isn't the lowest at this charge.", "r²SCAN": 1.0}, {"member": "cell 2, site 109", "note": "Its form is of a sort that usually isn't the lowest at this charge. Its form relaxes to another structure in HSE06.", "r²SCAN": 0.0}, {"member": "cell 2, site 113", "note": "Its form leaves a lasting rearrangement of the film. Its form is of a sort that usually isn't the lowest at this charge.", "r²SCAN": 0.0}, {"member": "cell 2, site 170", "note": "Its form leaves a lasting rearrangement of the film. Its form is of a sort that usually isn't the lowest at this charge.", "r²SCAN": -1.0}, {"member": "cell 2, site 82", "note": "Its form is of a sort that usually isn't the lowest at this charge.", "r²SCAN": 0.0}, {"member": "cell 3, site 118", "note": "Its form leaves a lasting rearrangement of the film. Its form is of a sort that usually isn't the lowest at this charge.", "r²SCAN": 0.0}, {"member": "cell 3, site 121", "note": "Its form is of a sort that usually isn't the lowest at this charge.", "r²SCAN": 0.0}, {"member": "cell 3, site 129", "note": "Its form is of a sort that usually isn't the lowest at this charge.", "r²SCAN": 0.0}, {"member": "cell 3, site 141", "note": "Its form leaves a lasting rearrangement of the film. Its form is of a sort that usually isn't the lowest at this charge.", "r²SCAN": 0.0}, {"member": "cell 4, site 122", "note": "Its form is of a sort that usually isn't the lowest at this charge.", "r²SCAN": 0.0}, {"member": "cell 4, site 166", "note": "Its form is of a sort that usually isn't the lowest at this charge.", "r²SCAN": 0.0}, {"member": "cell 4, site 167", "note": "Its form is of a sort that usually isn't the lowest at this charge.", "r²SCAN": -1.0}, {"member": "cell 4, site 78", "note": "Its form is of a sort that usually isn't the lowest at this charge.", "r²SCAN": 0.0}, {"member": "cell 5, site 109", "note": "Its form is of a sort that usually isn't the lowest at this charge.", "r²SCAN": 0.0}, {"member": "cell 5, site 110", "note": "Its form is of a sort that usually isn't the lowest at this charge.", "r²SCAN": 1.0}, {"member": "cell 5, site 117", "note": "Its form is of a sort that usually isn't the lowest at this charge.", "r²SCAN": 0.0}, {"member": "cell 5, site 73", "note": "Its form is of a sort that usually isn't the lowest at this charge.", "r²SCAN": 1.0}, {"member": "cell 6, site 108", "note": "Its form is of a sort that usually isn't the lowest at this charge.", "r²SCAN": 1.0}, {"member": "cell 6, site 118", "note": "Its form leaves a lasting rearrangement of the film. Its form is of a sort that usually isn't the lowest at this charge.", "r²SCAN": 0.0}, {"member": "cell 6, site 150", "note": "Its form is of a sort that usually isn't the lowest at this charge.", "r²SCAN": 1.0}, {"member": "cell 6, site 85", "note": "Its form is of a sort that usually isn't the lowest at this charge.", "r²SCAN": 1.0}, {"member": "cell 7, site 111", "note": "Its form is of a sort that usually isn't the lowest at this charge.", "r²SCAN": 0.0}, {"member": "cell 7, site 76", "note": "Its form leaves a lasting rearrangement of the film. Its form is of a sort that usually isn't the lowest at this charge.", "r²SCAN": 0.0}, {"member": "cell 7, site 78", "note": "Its form is of a sort that usually isn't the lowest at this charge.", "r²SCAN": 0.0}, {"member": "cell 7, site 80", "note": "Its form leaves a lasting rearrangement of the film. Its form is of a sort that usually isn't the lowest at this charge.", "r²SCAN": 0.0}, {"member": "cell 8, site 107", "note": "Its form is of a sort that usually isn't the lowest at this charge.", "r²SCAN": 0.0}, {"member": "cell 8, site 126", "note": "Its form leaves a lasting rearrangement of the film. Its form is of a sort that usually isn't the lowest at this charge.", "r²SCAN": 1.0}, {"member": "cell 8, site 129", "note": "Its form is of a sort that usually isn't the lowest at this charge.", "r²SCAN": 0.0}, {"member": "cell 8, site 85", "note": "Its form is of a sort that usually isn't the lowest at this charge.", "r²SCAN": 0.0}]}, {"quantity": "the change from the perfect film in the mean initial-state shift of the O other than a hydroxyl's within 4 Å of the defect at charge −1 (with two electrons trapped on metals), in eV", "methods_and_checks": ["Plane-wave PAW DFT in VASP 6.6.1, with the potentials In_d, Ga_d_GW, Zn, O and H, at 450 eV, in a periodic amorphous cell of about 72 metal atoms, made self-consistent at the one k-point (¼, ¼, ¼). Each run begins with a rough one in PBEsol, which in a charged cell gives a BRMIX warning, as it starts from neutral atoms. Every run is a single point at a structure that r²SCAN relaxed in our DFT code, in a cell that a learned potential had quenched. A defect's structure is a minimum from a search about one site. It needn't be the lowest there, nor its charge the stable one. The cell has one defect for about 100 O, and a uniform background cancels any charge. Its O are matched to the perfect film's by the least movement, which also names any vacant site, and a distance from the defect is from the nearest of that site and its H. r²SCAN and LAK are meta-GGAs, and HSE06 is a screened hybrid. A shift is a core electron's binding energy, as XPS sees it, less its element's mean in the perfect cell. An initial-state shift has no hole, and is that of the depth of r²SCAN's 1s level, for the metals too. A shift with the hole comes from the cost in total energy of taking an electron from one atom's O 1s, In 3d, Ga 2p or Zn 2p shell and out of the cell, while the valence electrons relax, without spin, and the atoms and the other core electrons are held. That cost less the 1s level's depth is set against its mean over eight O, or two atoms of that metal, drawn at random from the perfect cell, and the difference is added to the initial-state shift. A defect's cell is aligned with the perfect one on the levels of the half of the atoms that lie furthest from the defect. The atoms described are any hydroxyl's O, the nearest metal to any H on metal and, where electrons are trapped, the nearby metal or pair of metals whose spheres gain most s electrons in r²SCAN. Beside an H, those must also match the metals that hold the electrons in our DFT code. If that leaves no O or no metal, the most changed one is added, which is that within 4 Å whose 1s level the defect moves most, up or down. In, Ga and Zn count as bonded to O within 2.65, 2.35 and 2.5 Å, and to H within 2.45, 2.2 and 2.25, and H to O within 1.3. An initial-state shift can have the wrong sign beside a defect: in our first 450 or so defects, r²SCAN's hole added 0.4 to 1.0 eV at a hydroxyl, and took 0.3 to 1.0 eV from a metal with trapped electrons, 0.2 ± 0.1 from a hydride's metal and 0.1 ± 0.2 from an O beside a vacancy. Beside a charged defect that was alone, with no free carriers, the shifts would be roughly 0.2 eV higher for each positive charge and lower for each negative one, which can be 100% of them, and that isn't added. The few drawn atoms leave the zero of the shifts with a hole unsure by about 0.04 eV, or 8% of a shift of 0.5 eV. In five defects' cells, a cutoff of 600 eV or four k-points moved r²SCAN's shifts by at most 0.01 eV, or 2% of their mean size. Between gases, such shifts were within about 5% of those of PySCF with all electrons, though each metal had only two or three gases. No larger cell was tried, and no second code has repeated a film. Against hydroxyls' measured O 1s shifts in eight crystalline hydroxides and oxyhydroxides, r²SCAN's were 14% (0.16 eV) off on average, mostly too small, which passes our bar of 25%. LAK's and HSE06's were 12% off. In amorphous InGaZnO₄, ZnGa₂O₄ and ZnAl₂O₄, seven separations of O 1s from a metal's line, less the same in that metal's own oxide, were 92% (0.23 eV) off in r²SCAN, which misses that bar, though the sources themselves scatter by 0.1 to 0.3 eV. The shifts of metal–metal bonds in GaSe and InSe had the right sign and were 33% too small, but are too few for a test. No shift at a vacancy or a hydride was checked."], "members": [{"member": "cell 1, site 154", "note": "Its form is of a sort that in HSE06 is almost never as stable as charge +1, except in Ga-rich films with no In.", "r²SCAN": -0.09}, {"member": "cell 1, site 157", "note": "Its form leaves a lasting rearrangement of the film. Its form is of a sort that in HSE06 is almost never as stable as charge +1, except in Ga-rich films with no In.", "r²SCAN": -0.07}, {"member": "cell 1, site 159", "note": "Its form is shallow in r²SCAN, and may ionise in a larger cell. Its form leaves a lasting rearrangement of the film. Its form lies over another that a wider search found at its site. Its form is of a sort that in HSE06 is almost never as stable as charge +1, except in Ga-rich films with no In."}, {"member": "cell 1, site 94", "note": "Its form is shallow in r²SCAN, and may ionise in a larger cell. Its form is of a sort that in HSE06 is almost never as stable as charge +1, except in Ga-rich films with no In.", "r²SCAN": -0.07}, {"member": "cell 2, site 109", "note": "Its form is shallow in r²SCAN, and may ionise in a larger cell. Its form lies over another that a wider search found at its site. Its form is of a sort that in HSE06 is almost never as stable as charge +1, except in Ga-rich films with no In.", "r²SCAN": 0.1}, {"member": "cell 2, site 113", "note": "Its form leaves a lasting rearrangement of the film. Its form lies over another that a wider search found at its site. Its form is of a sort that in HSE06 is almost never as stable as charge +1, except in Ga-rich films with no In."}, {"member": "cell 2, site 170", "note": "Its form leaves a lasting rearrangement of the film. Its form lies over another that a wider search found at its site. Its form is of a sort that in HSE06 is almost never as stable as charge +1, except in Ga-rich films with no In."}, {"member": "cell 2, site 82", "note": "Its form is shallow in r²SCAN, and may ionise in a larger cell. Its form is of a sort that in HSE06 is almost never as stable as charge +1, except in Ga-rich films with no In.", "r²SCAN": 0.05}, {"member": "cell 3, site 118", "note": "Its form is shallow in r²SCAN, and may ionise in a larger cell. Its form leaves a lasting rearrangement of the film. Its form is of a sort that in HSE06 is almost never as stable as charge +1, except in Ga-rich films with no In.", "r²SCAN": -0.1}, {"member": "cell 3, site 121", "note": "Its form is shallow in r²SCAN, and may ionise in a larger cell. Its form leaves a lasting rearrangement of the film. Its form is of a sort that in HSE06 is almost never as stable as charge +1, except in Ga-rich films with no In.", "r²SCAN": -0.1}, {"member": "cell 3, site 129", "note": "Its form is shallow in r²SCAN, and may ionise in a larger cell. Its form leaves a lasting rearrangement of the film. Its form is of a sort that in HSE06 is almost never as stable as charge +1, except in Ga-rich films with no In.", "r²SCAN": 0.0}, {"member": "cell 3, site 141", "note": "Its form is shallow in r²SCAN, and may ionise in a larger cell. Its form leaves a lasting rearrangement of the film. Its form is of a sort that in HSE06 is almost never as stable as charge +1, except in Ga-rich films with no In.", "r²SCAN": 0.1}, {"member": "cell 4, site 122", "note": "Its form is shallow in r²SCAN, and may ionise in a larger cell. Its form lies over another that a wider search found at its site. Its form is of a sort that in HSE06 is almost never as stable as charge +1, except in Ga-rich films with no In.", "r²SCAN": -0.07}, {"member": "cell 4, site 166", "note": "Its form is shallow in r²SCAN, and may ionise in a larger cell. Its form is of a sort that in HSE06 is almost never as stable as charge +1, except in Ga-rich films with no In.", "r²SCAN": -0.01}, {"member": "cell 4, site 167", "note": "Its form is shallow in r²SCAN, and may ionise in a larger cell. Its form is of a sort that in HSE06 is almost never as stable as charge +1, except in Ga-rich films with no In. Its form relaxes to another structure in HSE06.", "r²SCAN": 0.01}, {"member": "cell 4, site 78", "note": "Its form is shallow in r²SCAN, and may ionise in a larger cell. Its form leaves a lasting rearrangement of the film. Its form is of a sort that in HSE06 is almost never as stable as charge +1, except in Ga-rich films with no In.", "r²SCAN": -0.02}, {"member": "cell 5, site 109", "note": "Its form leaves a lasting rearrangement of the film. Its form lies over another that a wider search found at its site. Its form is of a sort that in HSE06 is almost never as stable as charge +1, except in Ga-rich films with no In.", "r²SCAN": -0.22}, {"member": "cell 5, site 110", "note": "Its form is shallow in r²SCAN, and may ionise in a larger cell. Its form lies over another that a wider search found at its site. Its form is of a sort that in HSE06 is almost never as stable as charge +1, except in Ga-rich films with no In.", "r²SCAN": -0.09}, {"member": "cell 5, site 117", "note": "Its form is shallow in r²SCAN, and may ionise in a larger cell. Its form is of a sort that in HSE06 is almost never as stable as charge +1, except in Ga-rich films with no In.", "r²SCAN": -0.12}, {"member": "cell 5, site 73", "note": "Its form is shallow in r²SCAN, and may ionise in a larger cell. Its form lies over another that a wider search found at its site. Its form is of a sort that in HSE06 is almost never as stable as charge +1, except in Ga-rich films with no In.", "r²SCAN": -0.02}, {"member": "cell 6, site 108", "note": "Its form is shallow in r²SCAN, and may ionise in a larger cell. Its form lies over another that a wider search found at its site. Its form is of a sort that in HSE06 is almost never as stable as charge +1, except in Ga-rich films with no In.", "r²SCAN": -0.05}, {"member": "cell 6, site 118", "note": "Its form is of a sort that in HSE06 is almost never as stable as charge +1, except in Ga-rich films with no In.", "r²SCAN": 0.1}, {"member": "cell 6, site 150", "note": "Its form is shallow in r²SCAN, and may ionise in a larger cell. Its form is of a sort that in HSE06 is almost never as stable as charge +1, except in Ga-rich films with no In.", "r²SCAN": 0.0}, {"member": "cell 6, site 85", "note": "Its form leaves a lasting rearrangement of the film. Its form lies over another that a wider search found at its site. Its form is of a sort that in HSE06 is almost never as stable as charge +1, except in Ga-rich films with no In.", "r²SCAN": -0.21}, {"member": "cell 7, site 111", "note": "Its form is of a sort that in HSE06 is almost never as stable as charge +1, except in Ga-rich films with no In."}, {"member": "cell 7, site 76", "note": "Its form is shallow in r²SCAN, and may ionise in a larger cell. Its form lies over another that a wider search found at its site. Its form is of a sort that in HSE06 is almost never as stable as charge +1, except in Ga-rich films with no In.", "r²SCAN": -0.08}, {"member": "cell 7, site 78", "note": "Its form is shallow in r²SCAN, and may ionise in a larger cell. Its form is of a sort that in HSE06 is almost never as stable as charge +1, except in Ga-rich films with no In.", "r²SCAN": -0.05}, {"member": "cell 7, site 80", "note": "Its form is of a sort that in HSE06 is almost never as stable as charge +1, except in Ga-rich films with no In.", "r²SCAN": -0.07}, {"member": "cell 8, site 107", "note": "Its form leaves a lasting rearrangement of the film. Its form is of a sort that in HSE06 is almost never as stable as charge +1, except in Ga-rich films with no In.", "r²SCAN": -0.24}, {"member": "cell 8, site 126", "note": "Its form is shallow in r²SCAN, and may ionise in a larger cell. Its form lies over another that a wider search found at its site. Its form is of a sort that in HSE06 is almost never as stable as charge +1, except in Ga-rich films with no In.", "r²SCAN": -0.1}, {"member": "cell 8, site 129", "note": "Its form leaves a lasting rearrangement of the film. Its form lies over another that a wider search found at its site. Its form is of a sort that in HSE06 is almost never as stable as charge +1, except in Ga-rich films with no In.", "r²SCAN": -0.03}, {"member": "cell 8, site 85", "note": "Its form is shallow in r²SCAN, and may ionise in a larger cell. Its form is of a sort that in HSE06 is almost never as stable as charge +1, except in Ga-rich films with no In.", "r²SCAN": -0.12}]}, {"quantity": "the change from the perfect film in the number of the cell's O other than a hydroxyl's with an initial-state shift of over +0.8 eV at charge −1 (with two electrons trapped on metals)", "methods_and_checks": ["Plane-wave PAW DFT in VASP 6.6.1, with the potentials In_d, Ga_d_GW, Zn, O and H, at 450 eV, in a periodic amorphous cell of about 72 metal atoms, made self-consistent at the one k-point (¼, ¼, ¼). Each run begins with a rough one in PBEsol, which in a charged cell gives a BRMIX warning, as it starts from neutral atoms. Every run is a single point at a structure that r²SCAN relaxed in our DFT code, in a cell that a learned potential had quenched. A defect's structure is a minimum from a search about one site. It needn't be the lowest there, nor its charge the stable one. The cell has one defect for about 100 O, and a uniform background cancels any charge. Its O are matched to the perfect film's by the least movement, which also names any vacant site, and a distance from the defect is from the nearest of that site and its H. r²SCAN and LAK are meta-GGAs, and HSE06 is a screened hybrid. A shift is a core electron's binding energy, as XPS sees it, less its element's mean in the perfect cell. An initial-state shift has no hole, and is that of the depth of r²SCAN's 1s level, for the metals too. A shift with the hole comes from the cost in total energy of taking an electron from one atom's O 1s, In 3d, Ga 2p or Zn 2p shell and out of the cell, while the valence electrons relax, without spin, and the atoms and the other core electrons are held. That cost less the 1s level's depth is set against its mean over eight O, or two atoms of that metal, drawn at random from the perfect cell, and the difference is added to the initial-state shift. A defect's cell is aligned with the perfect one on the levels of the half of the atoms that lie furthest from the defect. The atoms described are any hydroxyl's O, the nearest metal to any H on metal and, where electrons are trapped, the nearby metal or pair of metals whose spheres gain most s electrons in r²SCAN. Beside an H, those must also match the metals that hold the electrons in our DFT code. If that leaves no O or no metal, the most changed one is added, which is that within 4 Å whose 1s level the defect moves most, up or down. In, Ga and Zn count as bonded to O within 2.65, 2.35 and 2.5 Å, and to H within 2.45, 2.2 and 2.25, and H to O within 1.3. An initial-state shift can have the wrong sign beside a defect: in our first 450 or so defects, r²SCAN's hole added 0.4 to 1.0 eV at a hydroxyl, and took 0.3 to 1.0 eV from a metal with trapped electrons, 0.2 ± 0.1 from a hydride's metal and 0.1 ± 0.2 from an O beside a vacancy. Beside a charged defect that was alone, with no free carriers, the shifts would be roughly 0.2 eV higher for each positive charge and lower for each negative one, which can be 100% of them, and that isn't added. The few drawn atoms leave the zero of the shifts with a hole unsure by about 0.04 eV, or 8% of a shift of 0.5 eV. In five defects' cells, a cutoff of 600 eV or four k-points moved r²SCAN's shifts by at most 0.01 eV, or 2% of their mean size. Between gases, such shifts were within about 5% of those of PySCF with all electrons, though each metal had only two or three gases. No larger cell was tried, and no second code has repeated a film. Against hydroxyls' measured O 1s shifts in eight crystalline hydroxides and oxyhydroxides, r²SCAN's were 14% (0.16 eV) off on average, mostly too small, which passes our bar of 25%. LAK's and HSE06's were 12% off. In amorphous InGaZnO₄, ZnGa₂O₄ and ZnAl₂O₄, seven separations of O 1s from a metal's line, less the same in that metal's own oxide, were 92% (0.23 eV) off in r²SCAN, which misses that bar, though the sources themselves scatter by 0.1 to 0.3 eV. The shifts of metal–metal bonds in GaSe and InSe had the right sign and were 33% too small, but are too few for a test. No shift at a vacancy or a hydride was checked."], "members": [{"member": "cell 1, site 154", "note": "Its form is of a sort that in HSE06 is almost never as stable as charge +1, except in Ga-rich films with no In.", "r²SCAN": 0.0}, {"member": "cell 1, site 157", "note": "Its form leaves a lasting rearrangement of the film. Its form is of a sort that in HSE06 is almost never as stable as charge +1, except in Ga-rich films with no In.", "r²SCAN": 1.0}, {"member": "cell 1, site 159", "note": "Its form is shallow in r²SCAN, and may ionise in a larger cell. Its form leaves a lasting rearrangement of the film. Its form lies over another that a wider search found at its site. Its form is of a sort that in HSE06 is almost never as stable as charge +1, except in Ga-rich films with no In.", "r²SCAN": 1.0}, {"member": "cell 1, site 94", "note": "Its form is shallow in r²SCAN, and may ionise in a larger cell. Its form is of a sort that in HSE06 is almost never as stable as charge +1, except in Ga-rich films with no In.", "r²SCAN": 2.0}, {"member": "cell 2, site 109", "note": "Its form is shallow in r²SCAN, and may ionise in a larger cell. Its form lies over another that a wider search found at its site. Its form is of a sort that in HSE06 is almost never as stable as charge +1, except in Ga-rich films with no In.", "r²SCAN": -1.0}, {"member": "cell 2, site 113", "note": "Its form leaves a lasting rearrangement of the film. Its form lies over another that a wider search found at its site. Its form is of a sort that in HSE06 is almost never as stable as charge +1, except in Ga-rich films with no In.", "r²SCAN": -3.0}, {"member": "cell 2, site 170", "note": "Its form leaves a lasting rearrangement of the film. Its form lies over another that a wider search found at its site. Its form is of a sort that in HSE06 is almost never as stable as charge +1, except in Ga-rich films with no In.", "r²SCAN": -1.0}, {"member": "cell 2, site 82", "note": "Its form is shallow in r²SCAN, and may ionise in a larger cell. Its form is of a sort that in HSE06 is almost never as stable as charge +1, except in Ga-rich films with no In.", "r²SCAN": -1.0}, {"member": "cell 3, site 118", "note": "Its form is shallow in r²SCAN, and may ionise in a larger cell. Its form leaves a lasting rearrangement of the film. Its form is of a sort that in HSE06 is almost never as stable as charge +1, except in Ga-rich films with no In.", "r²SCAN": 0.0}, {"member": "cell 3, site 121", "note": "Its form is shallow in r²SCAN, and may ionise in a larger cell. Its form leaves a lasting rearrangement of the film. Its form is of a sort that in HSE06 is almost never as stable as charge +1, except in Ga-rich films with no In.", "r²SCAN": 0.0}, {"member": "cell 3, site 129", "note": "Its form is shallow in r²SCAN, and may ionise in a larger cell. Its form leaves a lasting rearrangement of the film. Its form is of a sort that in HSE06 is almost never as stable as charge +1, except in Ga-rich films with no In.", "r²SCAN": 0.0}, {"member": "cell 3, site 141", "note": "Its form is shallow in r²SCAN, and may ionise in a larger cell. Its form leaves a lasting rearrangement of the film. Its form is of a sort that in HSE06 is almost never as stable as charge +1, except in Ga-rich films with no In.", "r²SCAN": 0.0}, {"member": "cell 4, site 122", "note": "Its form is shallow in r²SCAN, and may ionise in a larger cell. Its form lies over another that a wider search found at its site. Its form is of a sort that in HSE06 is almost never as stable as charge +1, except in Ga-rich films with no In.", "r²SCAN": 0.0}, {"member": "cell 4, site 166", "note": "Its form is shallow in r²SCAN, and may ionise in a larger cell. Its form is of a sort that in HSE06 is almost never as stable as charge +1, except in Ga-rich films with no In.", "r²SCAN": 0.0}, {"member": "cell 4, site 167", "note": "Its form is shallow in r²SCAN, and may ionise in a larger cell. Its form is of a sort that in HSE06 is almost never as stable as charge +1, except in Ga-rich films with no In. Its form relaxes to another structure in HSE06.", "r²SCAN": -1.0}, {"member": "cell 4, site 78", "note": "Its form is shallow in r²SCAN, and may ionise in a larger cell. Its form leaves a lasting rearrangement of the film. Its form is of a sort that in HSE06 is almost never as stable as charge +1, except in Ga-rich films with no In.", "r²SCAN": -1.0}, {"member": "cell 5, site 109", "note": "Its form leaves a lasting rearrangement of the film. Its form lies over another that a wider search found at its site. Its form is of a sort that in HSE06 is almost never as stable as charge +1, except in Ga-rich films with no In.", "r²SCAN": 0.0}, {"member": "cell 5, site 110", "note": "Its form is shallow in r²SCAN, and may ionise in a larger cell. Its form lies over another that a wider search found at its site. Its form is of a sort that in HSE06 is almost never as stable as charge +1, except in Ga-rich films with no In.", "r²SCAN": 0.0}, {"member": "cell 5, site 117", "note": "Its form is shallow in r²SCAN, and may ionise in a larger cell. Its form is of a sort that in HSE06 is almost never as stable as charge +1, except in Ga-rich films with no In.", "r²SCAN": 0.0}, {"member": "cell 5, site 73", "note": "Its form is shallow in r²SCAN, and may ionise in a larger cell. Its form lies over another that a wider search found at its site. Its form is of a sort that in HSE06 is almost never as stable as charge +1, except in Ga-rich films with no In.", "r²SCAN": 0.0}, {"member": "cell 6, site 108", "note": "Its form is shallow in r²SCAN, and may ionise in a larger cell. Its form lies over another that a wider search found at its site. Its form is of a sort that in HSE06 is almost never as stable as charge +1, except in Ga-rich films with no In.", "r²SCAN": 1.0}, {"member": "cell 6, site 118", "note": "Its form is of a sort that in HSE06 is almost never as stable as charge +1, except in Ga-rich films with no In.", "r²SCAN": 1.0}, {"member": "cell 6, site 150", "note": "Its form is shallow in r²SCAN, and may ionise in a larger cell. Its form is of a sort that in HSE06 is almost never as stable as charge +1, except in Ga-rich films with no In.", "r²SCAN": 0.0}, {"member": "cell 6, site 85", "note": "Its form leaves a lasting rearrangement of the film. Its form lies over another that a wider search found at its site. Its form is of a sort that in HSE06 is almost never as stable as charge +1, except in Ga-rich films with no In.", "r²SCAN": 0.0}, {"member": "cell 7, site 111", "note": "Its form is of a sort that in HSE06 is almost never as stable as charge +1, except in Ga-rich films with no In.", "r²SCAN": 0.0}, {"member": "cell 7, site 76", "note": "Its form is shallow in r²SCAN, and may ionise in a larger cell. Its form lies over another that a wider search found at its site. Its form is of a sort that in HSE06 is almost never as stable as charge +1, except in Ga-rich films with no In.", "r²SCAN": 0.0}, {"member": "cell 7, site 78", "note": "Its form is shallow in r²SCAN, and may ionise in a larger cell. Its form is of a sort that in HSE06 is almost never as stable as charge +1, except in Ga-rich films with no In.", "r²SCAN": 0.0}, {"member": "cell 7, site 80", "note": "Its form is of a sort that in HSE06 is almost never as stable as charge +1, except in Ga-rich films with no In.", "r²SCAN": 0.0}, {"member": "cell 8, site 107", "note": "Its form leaves a lasting rearrangement of the film. Its form is of a sort that in HSE06 is almost never as stable as charge +1, except in Ga-rich films with no In.", "r²SCAN": 0.0}, {"member": "cell 8, site 126", "note": "Its form is shallow in r²SCAN, and may ionise in a larger cell. Its form lies over another that a wider search found at its site. Its form is of a sort that in HSE06 is almost never as stable as charge +1, except in Ga-rich films with no In.", "r²SCAN": 0.0}, {"member": "cell 8, site 129", "note": "Its form leaves a lasting rearrangement of the film. Its form lies over another that a wider search found at its site. Its form is of a sort that in HSE06 is almost never as stable as charge +1, except in Ga-rich films with no In.", "r²SCAN": 0.0}, {"member": "cell 8, site 85", "note": "Its form is shallow in r²SCAN, and may ionise in a larger cell. Its form is of a sort that in HSE06 is almost never as stable as charge +1, except in Ga-rich films with no In.", "r²SCAN": -1.0}]}, {"quantity": "the change from the perfect film in the mean initial-state shift of the O other than a hydroxyl's within 4 Å of the defect at charge +1, in eV", "methods_and_checks": ["Plane-wave PAW DFT in VASP 6.6.1, with the potentials In_d, Ga_d_GW, Zn, O and H, at 450 eV, in a periodic amorphous cell of about 72 metal atoms, made self-consistent at the one k-point (¼, ¼, ¼). Each run begins with a rough one in PBEsol, which in a charged cell gives a BRMIX warning, as it starts from neutral atoms. Every run is a single point at a structure that r²SCAN relaxed in our DFT code, in a cell that a learned potential had quenched. A defect's structure is a minimum from a search about one site. It needn't be the lowest there, nor its charge the stable one. The cell has one defect for about 100 O, and a uniform background cancels any charge. Its O are matched to the perfect film's by the least movement, which also names any vacant site, and a distance from the defect is from the nearest of that site and its H. r²SCAN and LAK are meta-GGAs, and HSE06 is a screened hybrid. A shift is a core electron's binding energy, as XPS sees it, less its element's mean in the perfect cell. An initial-state shift has no hole, and is that of the depth of r²SCAN's 1s level, for the metals too. A shift with the hole comes from the cost in total energy of taking an electron from one atom's O 1s, In 3d, Ga 2p or Zn 2p shell and out of the cell, while the valence electrons relax, without spin, and the atoms and the other core electrons are held. That cost less the 1s level's depth is set against its mean over eight O, or two atoms of that metal, drawn at random from the perfect cell, and the difference is added to the initial-state shift. A defect's cell is aligned with the perfect one on the levels of the half of the atoms that lie furthest from the defect. The atoms described are any hydroxyl's O, the nearest metal to any H on metal and, where electrons are trapped, the nearby metal or pair of metals whose spheres gain most s electrons in r²SCAN. Beside an H, those must also match the metals that hold the electrons in our DFT code. If that leaves no O or no metal, the most changed one is added, which is that within 4 Å whose 1s level the defect moves most, up or down. In, Ga and Zn count as bonded to O within 2.65, 2.35 and 2.5 Å, and to H within 2.45, 2.2 and 2.25, and H to O within 1.3. An initial-state shift can have the wrong sign beside a defect: in our first 450 or so defects, r²SCAN's hole added 0.4 to 1.0 eV at a hydroxyl, and took 0.3 to 1.0 eV from a metal with trapped electrons, 0.2 ± 0.1 from a hydride's metal and 0.1 ± 0.2 from an O beside a vacancy. Beside a charged defect that was alone, with no free carriers, the shifts would be roughly 0.2 eV higher for each positive charge and lower for each negative one, which can be 100% of them, and that isn't added. The few drawn atoms leave the zero of the shifts with a hole unsure by about 0.04 eV, or 8% of a shift of 0.5 eV. In five defects' cells, a cutoff of 600 eV or four k-points moved r²SCAN's shifts by at most 0.01 eV, or 2% of their mean size. Between gases, such shifts were within about 5% of those of PySCF with all electrons, though each metal had only two or three gases. No larger cell was tried, and no second code has repeated a film. Against hydroxyls' measured O 1s shifts in eight crystalline hydroxides and oxyhydroxides, r²SCAN's were 14% (0.16 eV) off on average, mostly too small, which passes our bar of 25%. LAK's and HSE06's were 12% off. In amorphous InGaZnO₄, ZnGa₂O₄ and ZnAl₂O₄, seven separations of O 1s from a metal's line, less the same in that metal's own oxide, were 92% (0.23 eV) off in r²SCAN, which misses that bar, though the sources themselves scatter by 0.1 to 0.3 eV. The shifts of metal–metal bonds in GaSe and InSe had the right sign and were 33% too small, but are too few for a test. No shift at a vacancy or a hydride was checked."], "members": [{"member": "cell 1, site 154"}, {"member": "cell 1, site 157", "note": "Its form leaves a lasting rearrangement of the film.", "r²SCAN": 0.1}, {"member": "cell 1, site 159"}, {"member": "cell 1, site 94", "r²SCAN": 0.11}, {"member": "cell 2, site 109", "r²SCAN": 0.13}, {"member": "cell 2, site 113", "note": "Its form leaves a lasting rearrangement of the film.", "r²SCAN": -0.1}, {"member": "cell 2, site 170", "r²SCAN": 0.13}, {"member": "cell 2, site 82"}, {"member": "cell 3, site 118", "note": "Its form leaves a lasting rearrangement of the film.", "r²SCAN": 0.09}, {"member": "cell 3, site 121"}, {"member": "cell 3, site 129", "r²SCAN": 0.08}, {"member": "cell 3, site 141"}, {"member": "cell 4, site 122", "r²SCAN": 0.03}, {"member": "cell 4, site 166"}, {"member": "cell 4, site 167", "r²SCAN": 0.07}, {"member": "cell 4, site 78", "r²SCAN": 0.02}, {"member": "cell 5, site 109", "r²SCAN": 0.04}, {"member": "cell 5, site 110", "r²SCAN": 0.03}, {"member": "cell 5, site 117", "note": "Its form lies over another that a wider search found at its site."}, {"member": "cell 5, site 73", "r²SCAN": 0.08}, {"member": "cell 6, site 108", "r²SCAN": 0.1}, {"member": "cell 6, site 118"}, {"member": "cell 6, site 150", "r²SCAN": 0.12}, {"member": "cell 6, site 85"}, {"member": "cell 7, site 111", "r²SCAN": 0.18}, {"member": "cell 7, site 76", "note": "Its form leaves a lasting rearrangement of the film.", "r²SCAN": 0.19}, {"member": "cell 7, site 78", "r²SCAN": 0.17}, {"member": "cell 7, site 80"}, {"member": "cell 8, site 107", "r²SCAN": 0.06}, {"member": "cell 8, site 126", "r²SCAN": 0.06}, {"member": "cell 8, site 129"}, {"member": "cell 8, site 85", "r²SCAN": 0.11}]}, {"quantity": "the change from the perfect film in the number of the cell's O other than a hydroxyl's with an initial-state shift of over +0.8 eV at charge +1", "methods_and_checks": ["Plane-wave PAW DFT in VASP 6.6.1, with the potentials In_d, Ga_d_GW, Zn, O and H, at 450 eV, in a periodic amorphous cell of about 72 metal atoms, made self-consistent at the one k-point (¼, ¼, ¼). Each run begins with a rough one in PBEsol, which in a charged cell gives a BRMIX warning, as it starts from neutral atoms. Every run is a single point at a structure that r²SCAN relaxed in our DFT code, in a cell that a learned potential had quenched. A defect's structure is a minimum from a search about one site. It needn't be the lowest there, nor its charge the stable one. The cell has one defect for about 100 O, and a uniform background cancels any charge. Its O are matched to the perfect film's by the least movement, which also names any vacant site, and a distance from the defect is from the nearest of that site and its H. r²SCAN and LAK are meta-GGAs, and HSE06 is a screened hybrid. A shift is a core electron's binding energy, as XPS sees it, less its element's mean in the perfect cell. An initial-state shift has no hole, and is that of the depth of r²SCAN's 1s level, for the metals too. A shift with the hole comes from the cost in total energy of taking an electron from one atom's O 1s, In 3d, Ga 2p or Zn 2p shell and out of the cell, while the valence electrons relax, without spin, and the atoms and the other core electrons are held. That cost less the 1s level's depth is set against its mean over eight O, or two atoms of that metal, drawn at random from the perfect cell, and the difference is added to the initial-state shift. A defect's cell is aligned with the perfect one on the levels of the half of the atoms that lie furthest from the defect. The atoms described are any hydroxyl's O, the nearest metal to any H on metal and, where electrons are trapped, the nearby metal or pair of metals whose spheres gain most s electrons in r²SCAN. Beside an H, those must also match the metals that hold the electrons in our DFT code. If that leaves no O or no metal, the most changed one is added, which is that within 4 Å whose 1s level the defect moves most, up or down. In, Ga and Zn count as bonded to O within 2.65, 2.35 and 2.5 Å, and to H within 2.45, 2.2 and 2.25, and H to O within 1.3. An initial-state shift can have the wrong sign beside a defect: in our first 450 or so defects, r²SCAN's hole added 0.4 to 1.0 eV at a hydroxyl, and took 0.3 to 1.0 eV from a metal with trapped electrons, 0.2 ± 0.1 from a hydride's metal and 0.1 ± 0.2 from an O beside a vacancy. Beside a charged defect that was alone, with no free carriers, the shifts would be roughly 0.2 eV higher for each positive charge and lower for each negative one, which can be 100% of them, and that isn't added. The few drawn atoms leave the zero of the shifts with a hole unsure by about 0.04 eV, or 8% of a shift of 0.5 eV. In five defects' cells, a cutoff of 600 eV or four k-points moved r²SCAN's shifts by at most 0.01 eV, or 2% of their mean size. Between gases, such shifts were within about 5% of those of PySCF with all electrons, though each metal had only two or three gases. No larger cell was tried, and no second code has repeated a film. Against hydroxyls' measured O 1s shifts in eight crystalline hydroxides and oxyhydroxides, r²SCAN's were 14% (0.16 eV) off on average, mostly too small, which passes our bar of 25%. LAK's and HSE06's were 12% off. In amorphous InGaZnO₄, ZnGa₂O₄ and ZnAl₂O₄, seven separations of O 1s from a metal's line, less the same in that metal's own oxide, were 92% (0.23 eV) off in r²SCAN, which misses that bar, though the sources themselves scatter by 0.1 to 0.3 eV. The shifts of metal–metal bonds in GaSe and InSe had the right sign and were 33% too small, but are too few for a test. No shift at a vacancy or a hydride was checked."], "members": [{"member": "cell 1, site 154", "r²SCAN": 1.0}, {"member": "cell 1, site 157", "note": "Its form leaves a lasting rearrangement of the film.", "r²SCAN": 0.0}, {"member": "cell 1, site 159", "r²SCAN": 0.0}, {"member": "cell 1, site 94", "r²SCAN": 1.0}, {"member": "cell 2, site 109", "r²SCAN": 2.0}, {"member": "cell 2, site 113", "note": "Its form leaves a lasting rearrangement of the film.", "r²SCAN": 1.0}, {"member": "cell 2, site 170", "r²SCAN": 1.0}, {"member": "cell 2, site 82", "r²SCAN": -1.0}, {"member": "cell 3, site 118", "note": "Its form leaves a lasting rearrangement of the film.", "r²SCAN": 0.0}, {"member": "cell 3, site 121", "r²SCAN": 1.0}, {"member": "cell 3, site 129", "r²SCAN": 0.0}, {"member": "cell 3, site 141", "r²SCAN": 0.0}, {"member": "cell 4, site 122", "r²SCAN": 0.0}, {"member": "cell 4, site 166", "r²SCAN": 0.0}, {"member": "cell 4, site 167", "r²SCAN": 1.0}, {"member": "cell 4, site 78", "r²SCAN": 0.0}, {"member": "cell 5, site 109", "r²SCAN": 0.0}, {"member": "cell 5, site 110", "r²SCAN": 1.0}, {"member": "cell 5, site 117", "note": "Its form lies over another that a wider search found at its site.", "r²SCAN": 2.0}, {"member": "cell 5, site 73", "r²SCAN": 1.0}, {"member": "cell 6, site 108", "r²SCAN": 1.0}, {"member": "cell 6, site 118", "r²SCAN": 1.0}, {"member": "cell 6, site 150", "r²SCAN": 1.0}, {"member": "cell 6, site 85", "r²SCAN": 0.0}, {"member": "cell 7, site 111", "r²SCAN": 1.0}, {"member": "cell 7, site 76", "note": "Its form leaves a lasting rearrangement of the film.", "r²SCAN": 1.0}, {"member": "cell 7, site 78", "r²SCAN": 2.0}, {"member": "cell 7, site 80", "r²SCAN": 0.0}, {"member": "cell 8, site 107", "r²SCAN": 0.0}, {"member": "cell 8, site 126", "r²SCAN": 1.0}, {"member": "cell 8, site 129", "r²SCAN": 0.0}, {"member": "cell 8, site 85", "r²SCAN": 0.0}]}, {"quantity": "the In 3d shift of a metal with a share of the trapped electrons at charge −1 (with two electrons trapped on metals), with the hole, in eV", "methods_and_checks": ["Plane-wave PAW DFT in VASP 6.6.1, with the potentials In_d, Ga_d_GW, Zn, O and H, at 450 eV, in a periodic amorphous cell of about 72 metal atoms, made self-consistent at the one k-point (¼, ¼, ¼). Each run begins with a rough one in PBEsol, which in a charged cell gives a BRMIX warning, as it starts from neutral atoms. Every run is a single point at a structure that r²SCAN relaxed in our DFT code, in a cell that a learned potential had quenched. A defect's structure is a minimum from a search about one site. It needn't be the lowest there, nor its charge the stable one. The cell has one defect for about 100 O, and a uniform background cancels any charge. Its O are matched to the perfect film's by the least movement, which also names any vacant site, and a distance from the defect is from the nearest of that site and its H. r²SCAN and LAK are meta-GGAs, and HSE06 is a screened hybrid. A shift is a core electron's binding energy, as XPS sees it, less its element's mean in the perfect cell. An initial-state shift has no hole, and is that of the depth of r²SCAN's 1s level, for the metals too. A shift with the hole comes from the cost in total energy of taking an electron from one atom's O 1s, In 3d, Ga 2p or Zn 2p shell and out of the cell, while the valence electrons relax, without spin, and the atoms and the other core electrons are held. That cost less the 1s level's depth is set against its mean over eight O, or two atoms of that metal, drawn at random from the perfect cell, and the difference is added to the initial-state shift. A defect's cell is aligned with the perfect one on the levels of the half of the atoms that lie furthest from the defect. The atoms described are any hydroxyl's O, the nearest metal to any H on metal and, where electrons are trapped, the nearby metal or pair of metals whose spheres gain most s electrons in r²SCAN. Beside an H, those must also match the metals that hold the electrons in our DFT code. If that leaves no O or no metal, the most changed one is added, which is that within 4 Å whose 1s level the defect moves most, up or down. In, Ga and Zn count as bonded to O within 2.65, 2.35 and 2.5 Å, and to H within 2.45, 2.2 and 2.25, and H to O within 1.3. An initial-state shift can have the wrong sign beside a defect: in our first 450 or so defects, r²SCAN's hole added 0.4 to 1.0 eV at a hydroxyl, and took 0.3 to 1.0 eV from a metal with trapped electrons, 0.2 ± 0.1 from a hydride's metal and 0.1 ± 0.2 from an O beside a vacancy. Beside a charged defect that was alone, with no free carriers, the shifts would be roughly 0.2 eV higher for each positive charge and lower for each negative one, which can be 100% of them, and that isn't added. The few drawn atoms leave the zero of the shifts with a hole unsure by about 0.04 eV, or 8% of a shift of 0.5 eV. In five defects' cells, a cutoff of 600 eV or four k-points moved r²SCAN's shifts by at most 0.01 eV, or 2% of their mean size. Between gases, such shifts were within about 5% of those of PySCF with all electrons, though each metal had only two or three gases. No larger cell was tried, and no second code has repeated a film. Against hydroxyls' measured O 1s shifts in eight crystalline hydroxides and oxyhydroxides, r²SCAN's were 14% (0.16 eV) off on average, mostly too small, which passes our bar of 25%. LAK's and HSE06's were 12% off. In amorphous InGaZnO₄, ZnGa₂O₄ and ZnAl₂O₄, seven separations of O 1s from a metal's line, less the same in that metal's own oxide, were 92% (0.23 eV) off in r²SCAN, which misses that bar, though the sources themselves scatter by 0.1 to 0.3 eV. The shifts of metal–metal bonds in GaSe and InSe had the right sign and were 33% too small, but are too few for a test. No shift at a vacancy or a hydride was checked."], "members": [{"note": "Its form is of a sort that in HSE06 is almost never as stable as charge +1, except in Ga-rich films with no In.", "LAK": -0.18, "HSE06": -0.24}, {"note": "Its form is of a sort that in HSE06 is almost never as stable as charge +1, except in Ga-rich films with no In.", "r²SCAN": -0.06, "LAK": -0.02, "HSE06": -0.1}, {"member": "cell 1, site 157, In 12 (5 O)", "note": "Its form leaves a lasting rearrangement of the film. Its form is of a sort that in HSE06 is almost never as stable as charge +1, except in Ga-rich films with no In.", "r²SCAN": -0.41, "LAK": -0.42, "HSE06": -0.5}, {"member": "cell 1, site 157, In 7 (4 O)", "note": "Its form leaves a lasting rearrangement of the film. Its form is of a sort that in HSE06 is almost never as stable as charge +1, except in Ga-rich films with no In.", "r²SCAN": -0.39, "LAK": -0.4, "HSE06": -0.47}, {"member": "cell 1, site 159, In 13 (4 O)", "note": "Its form is shallow in r²SCAN, and may ionise in a larger cell. Its form leaves a lasting rearrangement of the film. Its form lies over another that a wider search found at its site. Its form is of a sort that in HSE06 is almost never as stable as charge +1, except in Ga-rich films with no In.", "r²SCAN": -0.19, "LAK": -0.17, "HSE06": -0.28}, {"member": "cell 1, site 159, In 33 (5 O)", "note": "Its form is shallow in r²SCAN, and may ionise in a larger cell. Its form leaves a lasting rearrangement of the film. Its form lies over another that a wider search found at its site. Its form is of a sort that in HSE06 is almost never as stable as charge +1, except in Ga-rich films with no In.", "r²SCAN": -0.51, "LAK": -0.52, "HSE06": -0.62}, {"member": "cell 1, site 94, In 17 (4 O)", "note": "Its form is shallow in r²SCAN, and may ionise in a larger cell. Its form is of a sort that in HSE06 is almost never as stable as charge +1, except in Ga-rich films with no In.", "r²SCAN": -0.58, "LAK": -0.62, "HSE06": -0.68}, {"member": "cell 1, site 94, In 23 (4 O)", "note": "Its form is shallow in r²SCAN, and may ionise in a larger cell. Its form is of a sort that in HSE06 is almost never as stable as charge +1, except in Ga-rich films with no In.", "r²SCAN": -0.18, "LAK": -0.17}, {"member": "cell 2, site 109, In 35 (3 O)", "note": "Its form is shallow in r²SCAN, and may ionise in a larger cell. Its form lies over another that a wider search found at its site. Its form is of a sort that in HSE06 is almost never as stable as charge +1, except in Ga-rich films with no In.", "r²SCAN": -0.36, "LAK": -0.35, "HSE06": -0.46}, {"member": "cell 2, site 113, In 24 (5 O)", "note": "Its form leaves a lasting rearrangement of the film. Its form lies over another that a wider search found at its site. Its form is of a sort that in HSE06 is almost never as stable as charge +1, except in Ga-rich films with no In.", "HSE06": -0.21}, {"member": "cell 2, site 113, In 3 (4 O)", "note": "Its form leaves a lasting rearrangement of the film. Its form lies over another that a wider search found at its site. Its form is of a sort that in HSE06 is almost never as stable as charge +1, except in Ga-rich films with no In.", "r²SCAN": -0.02, "LAK": 0.0, "HSE06": -0.05}, {"member": "cell 2, site 170, In 23 (4 O)", "note": "Its form leaves a lasting rearrangement of the film. Its form lies over another that a wider search found at its site. Its form is of a sort that in HSE06 is almost never as stable as charge +1, except in Ga-rich films with no In.", "r²SCAN": -0.75, "LAK": -0.82, "HSE06": -0.82}, {"member": "cell 2, site 170, In 8 (4 O)", "note": "Its form leaves a lasting rearrangement of the film. Its form lies over another that a wider search found at its site. Its form is of a sort that in HSE06 is almost never as stable as charge +1, except in Ga-rich films with no In.", "r²SCAN": -0.18, "LAK": -0.2, "HSE06": -0.23}, {"member": "cell 2, site 82, In 1 (4 O)", "note": "Its form is shallow in r²SCAN, and may ionise in a larger cell. Its form is of a sort that in HSE06 is almost never as stable as charge +1, except in Ga-rich films with no In.", "r²SCAN": -0.84, "LAK": -0.87, "HSE06": -0.96}, {"member": "cell 2, site 82, In 10 (6 O)", "note": "Its form is shallow in r²SCAN, and may ionise in a larger cell. Its form is of a sort that in HSE06 is almost never as stable as charge +1, except in Ga-rich films with no In.", "r²SCAN": -0.17, "LAK": -0.18, "HSE06": -0.28}, {"member": "cell 3, site 118, In 1 (4 O)", "note": "Its form is shallow in r²SCAN, and may ionise in a larger cell. Its form leaves a lasting rearrangement of the film. Its form is of a sort that in HSE06 is almost never as stable as charge +1, except in Ga-rich films with no In.", "r²SCAN": -0.07, "LAK": -0.07, "HSE06": -0.1}, {"member": "cell 3, site 118, In 29 (4 O)", "note": "Its form is shallow in r²SCAN, and may ionise in a larger cell. Its form leaves a lasting rearrangement of the film. Its form is of a sort that in HSE06 is almost never as stable as charge +1, except in Ga-rich films with no In.", "r²SCAN": -0.48, "LAK": -0.55, "HSE06": -0.52}, {"member": "cell 3, site 121, In 11 (5 O)", "note": "Its form is shallow in r²SCAN, and may ionise in a larger cell. Its form leaves a lasting rearrangement of the film. Its form is of a sort that in HSE06 is almost never as stable as charge +1, except in Ga-rich films with no In.", "r²SCAN": -0.29, "HSE06": -0.33}, {"member": "cell 3, site 121, In 24 (5 O)", "note": "Its form is shallow in r²SCAN, and may ionise in a larger cell. Its form leaves a lasting rearrangement of the film. Its form is of a sort that in HSE06 is almost never as stable as charge +1, except in Ga-rich films with no In.", "r²SCAN": -0.55, "LAK": -0.59, "HSE06": -0.6}, {"member": "cell 3, site 129, In 16 (5 O)", "note": "Its form is shallow in r²SCAN, and may ionise in a larger cell. Its form leaves a lasting rearrangement of the film. Its form is of a sort that in HSE06 is almost never as stable as charge +1, except in Ga-rich films with no In.", "r²SCAN": -0.32, "LAK": -0.33, "HSE06": -0.36}, {"member": "cell 3, site 129, In 28 (4 O)", "note": "Its form is shallow in r²SCAN, and may ionise in a larger cell. Its form leaves a lasting rearrangement of the film. Its form is of a sort that in HSE06 is almost never as stable as charge +1, except in Ga-rich films with no In.", "r²SCAN": -0.44, "LAK": -0.45, "HSE06": -0.48}, {"member": "cell 3, site 141, In 16 (4 O)", "note": "Its form is shallow in r²SCAN, and may ionise in a larger cell. Its form leaves a lasting rearrangement of the film. Its form is of a sort that in HSE06 is almost never as stable as charge +1, except in Ga-rich films with no In.", "HSE06": -0.32}, {"member": "cell 3, site 141, In 28 (5 O)", "note": "Its form is shallow in r²SCAN, and may ionise in a larger cell. Its form leaves a lasting rearrangement of the film. Its form is of a sort that in HSE06 is almost never as stable as charge +1, except in Ga-rich films with no In.", "r²SCAN": -0.46, "LAK": -0.51, "HSE06": -0.52}, {"member": "cell 4, site 122, In 14 (4 O)", "note": "Its form is shallow in r²SCAN, and may ionise in a larger cell. Its form lies over another that a wider search found at its site. Its form is of a sort that in HSE06 is almost never as stable as charge +1, except in Ga-rich films with no In.", "r²SCAN": -0.68, "LAK": -0.76, "HSE06": -0.79}, {"member": "cell 4, site 166, In 6 (3 O)", "note": "Its form is shallow in r²SCAN, and may ionise in a larger cell. Its form is of a sort that in HSE06 is almost never as stable as charge +1, except in Ga-rich films with no In.", "r²SCAN": -0.44, "LAK": -0.47, "HSE06": -0.49}, {"member": "cell 5, site 109, In 13 (5 O)", "note": "Its form leaves a lasting rearrangement of the film. Its form lies over another that a wider search found at its site. Its form is of a sort that in HSE06 is almost never as stable as charge +1, except in Ga-rich films with no In.", "r²SCAN": -0.35, "LAK": -0.4, "HSE06": -0.4}, {"member": "cell 5, site 109, In 26 (3 O)", "note": "Its form leaves a lasting rearrangement of the film. Its form lies over another that a wider search found at its site. Its form is of a sort that in HSE06 is almost never as stable as charge +1, except in Ga-rich films with no In.", "r²SCAN": -0.24, "LAK": -0.24}, {"member": "cell 5, site 110, In 26 (4 O)", "note": "Its form is shallow in r²SCAN, and may ionise in a larger cell. Its form lies over another that a wider search found at its site. Its form is of a sort that in HSE06 is almost never as stable as charge +1, except in Ga-rich films with no In.", "LAK": -0.31, "HSE06": -0.34}, {"member": "cell 5, site 110, In 5 (3 O)", "note": "Its form is shallow in r²SCAN, and may ionise in a larger cell. Its form lies over another that a wider search found at its site. Its form is of a sort that in HSE06 is almost never as stable as charge +1, except in Ga-rich films with no In.", "r²SCAN": -0.79, "LAK": -0.86, "HSE06": -0.9}, {"member": "cell 5, site 117, In 5 (3 O)", "note": "Its form is shallow in r²SCAN, and may ionise in a larger cell. Its form is of a sort that in HSE06 is almost never as stable as charge +1, except in Ga-rich films with no In.", "r²SCAN": -0.87, "LAK": -0.93, "HSE06": -0.98}, {"member": "cell 6, site 108, In 34 (3 O)", "note": "Its form is shallow in r²SCAN, and may ionise in a larger cell. Its form lies over another that a wider search found at its site. Its form is of a sort that in HSE06 is almost never as stable as charge +1, except in Ga-rich films with no In.", "r²SCAN": -0.33, "LAK": -0.33, "HSE06": -0.41}, {"member": "cell 6, site 118, In 27 (4 O)", "note": "Its form is of a sort that in HSE06 is almost never as stable as charge +1, except in Ga-rich films with no In.", "r²SCAN": -0.35, "LAK": -0.35, "HSE06": -0.41}, {"member": "cell 6, site 150, In 24 (4 O)", "note": "Its form is shallow in r²SCAN, and may ionise in a larger cell. Its form is of a sort that in HSE06 is almost never as stable as charge +1, except in Ga-rich films with no In.", "r²SCAN": -0.35, "LAK": -0.36, "HSE06": -0.46}, {"member": "cell 6, site 150, In 25 (5 O)", "note": "Its form is shallow in r²SCAN, and may ionise in a larger cell. Its form is of a sort that in HSE06 is almost never as stable as charge +1, except in Ga-rich films with no In.", "r²SCAN": -0.53, "LAK": -0.57, "HSE06": -0.63}, {"member": "cell 6, site 85, In 4 (4 O)", "note": "Its form leaves a lasting rearrangement of the film. Its form lies over another that a wider search found at its site. Its form is of a sort that in HSE06 is almost never as stable as charge +1, except in Ga-rich films with no In.", "r²SCAN": -0.05, "LAK": -0.08, "HSE06": -0.1}, {"member": "cell 7, site 111, In 4 (3 O)", "note": "Its form is of a sort that in HSE06 is almost never as stable as charge +1, except in Ga-rich films with no In.", "r²SCAN": -0.29, "LAK": -0.28, "HSE06": -0.36}, {"member": "cell 7, site 76, In 31 (3 O)", "note": "Its form is shallow in r²SCAN, and may ionise in a larger cell. Its form lies over another that a wider search found at its site. Its form is of a sort that in HSE06 is almost never as stable as charge +1, except in Ga-rich films with no In.", "r²SCAN": -0.36, "LAK": -0.39, "HSE06": -0.43}, {"member": "cell 7, site 78, In 20 (4 O)", "note": "Its form is shallow in r²SCAN, and may ionise in a larger cell. Its form is of a sort that in HSE06 is almost never as stable as charge +1, except in Ga-rich films with no In.", "r²SCAN": -0.41, "LAK": -0.42, "HSE06": -0.5}, {"member": "cell 7, site 80, In 4 (3 O)", "note": "Its form is of a sort that in HSE06 is almost never as stable as charge +1, except in Ga-rich films with no In.", "r²SCAN": -0.32, "LAK": -0.31, "HSE06": -0.39}, {"member": "cell 8, site 107, In 31 (4 O)", "note": "Its form leaves a lasting rearrangement of the film. Its form is of a sort that in HSE06 is almost never as stable as charge +1, except in Ga-rich films with no In.", "r²SCAN": -0.09, "LAK": -0.13, "HSE06": -0.1}, {"member": "cell 8, site 107, In 33 (4 O)", "note": "Its form leaves a lasting rearrangement of the film. Its form is of a sort that in HSE06 is almost never as stable as charge +1, except in Ga-rich films with no In.", "r²SCAN": 0.09, "LAK": 0.09, "HSE06": 0.1}, {"member": "cell 8, site 126, In 2 (6 O)", "note": "Its form is shallow in r²SCAN, and may ionise in a larger cell. Its form lies over another that a wider search found at its site. Its form is of a sort that in HSE06 is almost never as stable as charge +1, except in Ga-rich films with no In.", "r²SCAN": -0.46, "LAK": -0.45, "HSE06": -0.57}, {"member": "cell 8, site 126, In 9 (5 O)", "note": "Its form is shallow in r²SCAN, and may ionise in a larger cell. Its form lies over another that a wider search found at its site. Its form is of a sort that in HSE06 is almost never as stable as charge +1, except in Ga-rich films with no In.", "r²SCAN": -0.38, "LAK": -0.41, "HSE06": -0.47}, {"member": "cell 8, site 129, In 7 (4 O)", "note": "Its form leaves a lasting rearrangement of the film. Its form lies over another that a wider search found at its site. Its form is of a sort that in HSE06 is almost never as stable as charge +1, except in Ga-rich films with no In.", "r²SCAN": -0.01, "LAK": 0.0, "HSE06": -0.03}, {"member": "cell 8, site 85, In 10 (4 O)", "note": "Its form is shallow in r²SCAN, and may ionise in a larger cell. Its form is of a sort that in HSE06 is almost never as stable as charge +1, except in Ga-rich films with no In.", "r²SCAN": -0.7, "LAK": -0.7, "HSE06": -0.83}]}, {"quantity": "the In 3d shift of the most changed metal within 4 Å at charge +1, with the hole, in eV", "methods_and_checks": ["Plane-wave PAW DFT in VASP 6.6.1, with the potentials In_d, Ga_d_GW, Zn, O and H, at 450 eV, in a periodic amorphous cell of about 72 metal atoms, made self-consistent at the one k-point (¼, ¼, ¼). Each run begins with a rough one in PBEsol, which in a charged cell gives a BRMIX warning, as it starts from neutral atoms. Every run is a single point at a structure that r²SCAN relaxed in our DFT code, in a cell that a learned potential had quenched. A defect's structure is a minimum from a search about one site. It needn't be the lowest there, nor its charge the stable one. The cell has one defect for about 100 O, and a uniform background cancels any charge. Its O are matched to the perfect film's by the least movement, which also names any vacant site, and a distance from the defect is from the nearest of that site and its H. r²SCAN and LAK are meta-GGAs, and HSE06 is a screened hybrid. A shift is a core electron's binding energy, as XPS sees it, less its element's mean in the perfect cell. An initial-state shift has no hole, and is that of the depth of r²SCAN's 1s level, for the metals too. A shift with the hole comes from the cost in total energy of taking an electron from one atom's O 1s, In 3d, Ga 2p or Zn 2p shell and out of the cell, while the valence electrons relax, without spin, and the atoms and the other core electrons are held. That cost less the 1s level's depth is set against its mean over eight O, or two atoms of that metal, drawn at random from the perfect cell, and the difference is added to the initial-state shift. A defect's cell is aligned with the perfect one on the levels of the half of the atoms that lie furthest from the defect. The atoms described are any hydroxyl's O, the nearest metal to any H on metal and, where electrons are trapped, the nearby metal or pair of metals whose spheres gain most s electrons in r²SCAN. Beside an H, those must also match the metals that hold the electrons in our DFT code. If that leaves no O or no metal, the most changed one is added, which is that within 4 Å whose 1s level the defect moves most, up or down. In, Ga and Zn count as bonded to O within 2.65, 2.35 and 2.5 Å, and to H within 2.45, 2.2 and 2.25, and H to O within 1.3. An initial-state shift can have the wrong sign beside a defect: in our first 450 or so defects, r²SCAN's hole added 0.4 to 1.0 eV at a hydroxyl, and took 0.3 to 1.0 eV from a metal with trapped electrons, 0.2 ± 0.1 from a hydride's metal and 0.1 ± 0.2 from an O beside a vacancy. Beside a charged defect that was alone, with no free carriers, the shifts would be roughly 0.2 eV higher for each positive charge and lower for each negative one, which can be 100% of them, and that isn't added. The few drawn atoms leave the zero of the shifts with a hole unsure by about 0.04 eV, or 8% of a shift of 0.5 eV. In five defects' cells, a cutoff of 600 eV or four k-points moved r²SCAN's shifts by at most 0.01 eV, or 2% of their mean size. Between gases, such shifts were within about 5% of those of PySCF with all electrons, though each metal had only two or three gases. No larger cell was tried, and no second code has repeated a film. Against hydroxyls' measured O 1s shifts in eight crystalline hydroxides and oxyhydroxides, r²SCAN's were 14% (0.16 eV) off on average, mostly too small, which passes our bar of 25%. LAK's and HSE06's were 12% off. In amorphous InGaZnO₄, ZnGa₂O₄ and ZnAl₂O₄, seven separations of O 1s from a metal's line, less the same in that metal's own oxide, were 92% (0.23 eV) off in r²SCAN, which misses that bar, though the sources themselves scatter by 0.1 to 0.3 eV. The shifts of metal–metal bonds in GaSe and InSe had the right sign and were 33% too small, but are too few for a test. No shift at a vacancy or a hydride was checked."], "members": [{"HSE06": 0.11}, {"member": "cell 1, site 157, In 10 (6 O)", "note": "Its form leaves a lasting rearrangement of the film.", "r²SCAN": 0.3, "LAK": 0.32, "HSE06": 0.29}, {"member": "cell 2, site 113, In 14 (5 O)", "note": "Its form leaves a lasting rearrangement of the film.", "r²SCAN": 0.05, "LAK": 0.05, "HSE06": 0.03}, {"member": "cell 2, site 170, In 28 (4 O)", "r²SCAN": 0.67, "LAK": 0.67, "HSE06": 0.72}, {"member": "cell 3, site 121, In 34 (6 O)", "r²SCAN": 0.63, "LAK": 0.67}, {"member": "cell 3, site 129, In 20 (6 O)", "LAK": 0.29, "HSE06": 0.29}, {"member": "cell 5, site 109, In 13 (5 O)", "r²SCAN": 0.28, "LAK": 0.29, "HSE06": 0.31}, {"member": "cell 6, site 85, In 20 (6 O)", "r²SCAN": 0.33, "LAK": 0.32, "HSE06": 0.32}, {"member": "cell 7, site 80, In 6 (6 O)"}, {"member": "cell 8, site 107, In 32 (4 O)", "r²SCAN": 0.17, "HSE06": 0.23}, {"member": "cell 8, site 126, In 12 (6 O)", "r²SCAN": 0.05, "LAK": 0.05, "HSE06": 0.04}, {"member": "cell 8, site 85, In 25 (6 O)", "r²SCAN": 0.02, "LAK": 0.02, "HSE06": 0.03}]}, {"quantity": "the O 1s shift of a hydroxyl's O at charge −1 (with two electrons trapped on metals), with the hole, in eV", "methods_and_checks": ["Plane-wave PAW DFT in VASP 6.6.1, with the potentials In_d, Ga_d_GW, Zn, O and H, at 450 eV, in a periodic amorphous cell of about 72 metal atoms, made self-consistent at the one k-point (¼, ¼, ¼). Each run begins with a rough one in PBEsol, which in a charged cell gives a BRMIX warning, as it starts from neutral atoms. Every run is a single point at a structure that r²SCAN relaxed in our DFT code, in a cell that a learned potential had quenched. A defect's structure is a minimum from a search about one site. It needn't be the lowest there, nor its charge the stable one. The cell has one defect for about 100 O, and a uniform background cancels any charge. Its O are matched to the perfect film's by the least movement, which also names any vacant site, and a distance from the defect is from the nearest of that site and its H. r²SCAN and LAK are meta-GGAs, and HSE06 is a screened hybrid. A shift is a core electron's binding energy, as XPS sees it, less its element's mean in the perfect cell. An initial-state shift has no hole, and is that of the depth of r²SCAN's 1s level, for the metals too. A shift with the hole comes from the cost in total energy of taking an electron from one atom's O 1s, In 3d, Ga 2p or Zn 2p shell and out of the cell, while the valence electrons relax, without spin, and the atoms and the other core electrons are held. That cost less the 1s level's depth is set against its mean over eight O, or two atoms of that metal, drawn at random from the perfect cell, and the difference is added to the initial-state shift. A defect's cell is aligned with the perfect one on the levels of the half of the atoms that lie furthest from the defect. The atoms described are any hydroxyl's O, the nearest metal to any H on metal and, where electrons are trapped, the nearby metal or pair of metals whose spheres gain most s electrons in r²SCAN. Beside an H, those must also match the metals that hold the electrons in our DFT code. If that leaves no O or no metal, the most changed one is added, which is that within 4 Å whose 1s level the defect moves most, up or down. In, Ga and Zn count as bonded to O within 2.65, 2.35 and 2.5 Å, and to H within 2.45, 2.2 and 2.25, and H to O within 1.3. An initial-state shift can have the wrong sign beside a defect: in our first 450 or so defects, r²SCAN's hole added 0.4 to 1.0 eV at a hydroxyl, and took 0.3 to 1.0 eV from a metal with trapped electrons, 0.2 ± 0.1 from a hydride's metal and 0.1 ± 0.2 from an O beside a vacancy. Beside a charged defect that was alone, with no free carriers, the shifts would be roughly 0.2 eV higher for each positive charge and lower for each negative one, which can be 100% of them, and that isn't added. The few drawn atoms leave the zero of the shifts with a hole unsure by about 0.04 eV, or 8% of a shift of 0.5 eV. In five defects' cells, a cutoff of 600 eV or four k-points moved r²SCAN's shifts by at most 0.01 eV, or 2% of their mean size. Between gases, such shifts were within about 5% of those of PySCF with all electrons, though each metal had only two or three gases. No larger cell was tried, and no second code has repeated a film. Against hydroxyls' measured O 1s shifts in eight crystalline hydroxides and oxyhydroxides, r²SCAN's were 14% (0.16 eV) off on average, mostly too small, which passes our bar of 25%. LAK's and HSE06's were 12% off. In amorphous InGaZnO₄, ZnGa₂O₄ and ZnAl₂O₄, seven separations of O 1s from a metal's line, less the same in that metal's own oxide, were 92% (0.23 eV) off in r²SCAN, which misses that bar, though the sources themselves scatter by 0.1 to 0.3 eV. The shifts of metal–metal bonds in GaSe and InSe had the right sign and were 33% too small, but are too few for a test. No shift at a vacancy or a hydride was checked."], "members": [{"note": "Its form is of a sort that in HSE06 is almost never as stable as charge +1, except in Ga-rich films with no In.", "r²SCAN": 0.64, "LAK": 0.79, "HSE06": 0.6}, {"member": "cell 1, site 157, O 151 (InGaZn)", "note": "Its form leaves a lasting rearrangement of the film. Its form is of a sort that in HSE06 is almost never as stable as charge +1, except in Ga-rich films with no In.", "r²SCAN": 1.04, "LAK": 1.14, "HSE06": 1.0}, {"member": "cell 1, site 159, O 114 (In3Zn)", "note": "Its form is shallow in r²SCAN, and may ionise in a larger cell. Its form leaves a lasting rearrangement of the film. Its form lies over another that a wider search found at its site. Its form is of a sort that in HSE06 is almost never as stable as charge +1, except in Ga-rich films with no In.", "r²SCAN": 0.41, "LAK": 0.54, "HSE06": 0.35}, {"member": "cell 1, site 94, O 87 (In2)", "note": "Its form is shallow in r²SCAN, and may ionise in a larger cell. Its form is of a sort that in HSE06 is almost never as stable as charge +1, except in Ga-rich films with no In.", "r²SCAN": 1.28, "LAK": 1.41, "HSE06": 1.3}, {"member": "cell 2, site 109, O 127 (In2Ga)", "note": "Its form is shallow in r²SCAN, and may ionise in a larger cell. Its form lies over another that a wider search found at its site. Its form is of a sort that in HSE06 is almost never as stable as charge +1, except in Ga-rich films with no In.", "r²SCAN": 0.97, "LAK": 1.1, "HSE06": 0.97}, {"member": "cell 2, site 113, O 135 (In2Ga)", "note": "Its form leaves a lasting rearrangement of the film. Its form lies over another that a wider search found at its site. Its form is of a sort that in HSE06 is almost never as stable as charge +1, except in Ga-rich films with no In.", "r²SCAN": 1.27, "LAK": 1.41, "HSE06": 1.29}, {"member": "cell 2, site 170, O 132 (InGa)", "note": "Its form leaves a lasting rearrangement of the film. Its form lies over another that a wider search found at its site. Its form is of a sort that in HSE06 is almost never as stable as charge +1, except in Ga-rich films with no In.", "r²SCAN": 0.97, "LAK": 1.11, "HSE06": 0.98}, {"member": "cell 2, site 82, O 82 (In2Zn)", "note": "Its form is shallow in r²SCAN, and may ionise in a larger cell. Its form is of a sort that in HSE06 is almost never as stable as charge +1, except in Ga-rich films with no In.", "r²SCAN": 1.11, "LAK": 1.21, "HSE06": 1.09}, {"member": "cell 3, site 118, O 161 (InGa)", "note": "Its form is shallow in r²SCAN, and may ionise in a larger cell. Its form leaves a lasting rearrangement of the film. Its form is of a sort that in HSE06 is almost never as stable as charge +1, except in Ga-rich films with no In.", "r²SCAN": 0.95, "LAK": 1.03, "HSE06": 0.95}, {"member": "cell 3, site 121, O 101 (In2Ga)", "note": "Its form is shallow in r²SCAN, and may ionise in a larger cell. Its form leaves a lasting rearrangement of the film. Its form is of a sort that in HSE06 is almost never as stable as charge +1, except in Ga-rich films with no In.", "r²SCAN": 1.75, "LAK": 1.88, "HSE06": 1.75}, {"note": "Its form is shallow in r²SCAN, and may ionise in a larger cell. Its form leaves a lasting rearrangement of the film. Its form is of a sort that in HSE06 is almost never as stable as charge +1, except in Ga-rich films with no In.", "r²SCAN": 1.82, "LAK": 1.93, "HSE06": 1.83}, {"member": "cell 3, site 141, O 149 (In2Ga)", "note": "Its form is shallow in r²SCAN, and may ionise in a larger cell. Its form leaves a lasting rearrangement of the film. Its form is of a sort that in HSE06 is almost never as stable as charge +1, except in Ga-rich films with no In.", "r²SCAN": 1.71, "LAK": 1.85, "HSE06": 1.73}, {"member": "cell 4, site 122, O 136 (In2)", "note": "Its form is shallow in r²SCAN, and may ionise in a larger cell. Its form lies over another that a wider search found at its site. Its form is of a sort that in HSE06 is almost never as stable as charge +1, except in Ga-rich films with no In.", "r²SCAN": 0.42, "LAK": 0.51, "HSE06": 0.37}, {"member": "cell 4, site 166, O 142 (In2Zn)", "note": "Its form is shallow in r²SCAN, and may ionise in a larger cell. Its form is of a sort that in HSE06 is almost never as stable as charge +1, except in Ga-rich films with no In.", "r²SCAN": 1.44, "LAK": 1.54, "HSE06": 1.42}, {"member": "cell 4, site 167, O 121 (InZn2)", "note": "Its form is shallow in r²SCAN, and may ionise in a larger cell. Its form is of a sort that in HSE06 is almost never as stable as charge +1, except in Ga-rich films with no In. Its form relaxes to another structure in HSE06.", "r²SCAN": 0.53, "LAK": 0.6, "HSE06": 0.49}, {"member": "cell 4, site 78, O 126 (InGa)", "note": "Its form is shallow in r²SCAN, and may ionise in a larger cell. Its form leaves a lasting rearrangement of the film. Its form is of a sort that in HSE06 is almost never as stable as charge +1, except in Ga-rich films with no In.", "r²SCAN": 1.62, "LAK": 1.75, "HSE06": 1.63}, {"member": "cell 5, site 109, O 124 (In2Ga)", "note": "Its form leaves a lasting rearrangement of the film. Its form lies over another that a wider search found at its site. Its form is of a sort that in HSE06 is almost never as stable as charge +1, except in Ga-rich films with no In.", "r²SCAN": 0.55, "LAK": 0.62, "HSE06": 0.53}, {"member": "cell 5, site 110, O 151 (InGa)", "note": "Its form is shallow in r²SCAN, and may ionise in a larger cell. Its form lies over another that a wider search found at its site. Its form is of a sort that in HSE06 is almost never as stable as charge +1, except in Ga-rich films with no In.", "r²SCAN": 2.04, "LAK": 2.14, "HSE06": 2.07}, {"member": "cell 5, site 117, O 113 (In2Ga)", "note": "Its form is shallow in r²SCAN, and may ionise in a larger cell. Its form is of a sort that in HSE06 is almost never as stable as charge +1, except in Ga-rich films with no In.", "r²SCAN": 1.56, "LAK": 1.68, "HSE06": 1.57}, {"member": "cell 5, site 73, O 77 (In3)", "note": "Its form is shallow in r²SCAN, and may ionise in a larger cell. Its form lies over another that a wider search found at its site. Its form is of a sort that in HSE06 is almost never as stable as charge +1, except in Ga-rich films with no In.", "r²SCAN": 1.28, "LAK": 1.39, "HSE06": 1.25}, {"member": "cell 6, site 108, O 72 (In2Ga)", "note": "Its form is shallow in r²SCAN, and may ionise in a larger cell. Its form lies over another that a wider search found at its site. Its form is of a sort that in HSE06 is almost never as stable as charge +1, except in Ga-rich films with no In.", "r²SCAN": 1.13, "LAK": 1.21, "HSE06": 1.09}, {"member": "cell 6, site 118, O 92 (In2Zn)", "note": "Its form is of a sort that in HSE06 is almost never as stable as charge +1, except in Ga-rich films with no In.", "r²SCAN": 1.13, "LAK": 1.23, "HSE06": 1.12}, {"member": "cell 6, site 150, O 106 (InGa)", "note": "Its form is shallow in r²SCAN, and may ionise in a larger cell. Its form is of a sort that in HSE06 is almost never as stable as charge +1, except in Ga-rich films with no In.", "r²SCAN": 1.1, "LAK": 1.22, "HSE06": 1.09}, {"member": "cell 6, site 85, O 122 (InGa2)", "note": "Its form leaves a lasting rearrangement of the film. Its form lies over another that a wider search found at its site. Its form is of a sort that in HSE06 is almost never as stable as charge +1, except in Ga-rich films with no In.", "r²SCAN": 1.31, "LAK": 1.41, "HSE06": 1.32}, {"member": "cell 7, site 111, O 163 (In2Ga)", "note": "Its form is of a sort that in HSE06 is almost never as stable as charge +1, except in Ga-rich films with no In.", "r²SCAN": 1.47, "LAK": 1.6, "HSE06": 1.47}, {"member": "cell 7, site 76, O 76 (In3)", "note": "Its form is shallow in r²SCAN, and may ionise in a larger cell. Its form lies over another that a wider search found at its site. Its form is of a sort that in HSE06 is almost never as stable as charge +1, except in Ga-rich films with no In.", "r²SCAN": 1.01, "LAK": 1.1, "HSE06": 0.98}, {"member": "cell 7, site 78, O 112 (Ga2Zn)", "note": "Its form is shallow in r²SCAN, and may ionise in a larger cell. Its form is of a sort that in HSE06 is almost never as stable as charge +1, except in Ga-rich films with no In.", "r²SCAN": 2.4, "LAK": 2.5, "HSE06": 2.4}, {"member": "cell 7, site 80, O 91 (In2Ga)", "note": "Its form is of a sort that in HSE06 is almost never as stable as charge +1, except in Ga-rich films with no In.", "r²SCAN": 1.02, "LAK": 1.13, "HSE06": 1.02}, {"member": "cell 8, site 107, O 104 (Zn3)", "note": "Its form leaves a lasting rearrangement of the film. Its form is of a sort that in HSE06 is almost never as stable as charge +1, except in Ga-rich films with no In.", "r²SCAN": 0.64, "LAK": 0.74, "HSE06": 0.58}, {"member": "cell 8, site 126, O 142 (InGaZn)", "note": "Its form is shallow in r²SCAN, and may ionise in a larger cell. Its form lies over another that a wider search found at its site. Its form is of a sort that in HSE06 is almost never as stable as charge +1, except in Ga-rich films with no In.", "r²SCAN": 0.46, "LAK": 0.49, "HSE06": 0.37}, {"member": "cell 8, site 129, O 170 (Ga2)", "note": "Its form leaves a lasting rearrangement of the film. Its form lies over another that a wider search found at its site. Its form is of a sort that in HSE06 is almost never as stable as charge +1, except in Ga-rich films with no In.", "r²SCAN": 0.42, "LAK": 0.55, "HSE06": 0.39}, {"member": "cell 8, site 85, O 157 (In3)", "note": "Its form is shallow in r²SCAN, and may ionise in a larger cell. Its form is of a sort that in HSE06 is almost never as stable as charge +1, except in Ga-rich films with no In.", "r²SCAN": 0.92, "LAK": 1.01, "HSE06": 0.87}], "agreement": {"margin": 0.05, "all methods": {"on_each_member's_sign": {"agree": 32, "disagree": 0}, "on_each_pair's_order": {"agree": 454, "disagree": 0, "too_close_to_tell": 42}}, "LAK against r²SCAN": {"on_each_member's_sign": {"agree": 32, "disagree": 0}, "on_each_pair's_order": {"agree": 457, "disagree": 0, "too_close_to_tell": 39}, "mean_difference": 0.108, "mean_absolute_difference_as_percent_of_the_mean_size": 9.5, "mean_absolute_difference_in_changes_between_members_as_percent_of_their_mean_size": 5.0}, "HSE06 against r²SCAN": {"on_each_member's_sign": {"agree": 32, "disagree": 0}, "on_each_pair's_order": {"agree": 456, "disagree": 0, "too_close_to_tell": 40}, "mean_difference": -0.0156, "mean_absolute_difference_as_percent_of_the_mean_size": 2.1, "mean_absolute_difference_in_changes_between_members_as_percent_of_their_mean_size": 5.8}}}, {"quantity": "the O 1s shift of a hydroxyl's O at charge +1, with the hole, in eV", "methods_and_checks": ["Plane-wave PAW DFT in VASP 6.6.1, with the potentials In_d, Ga_d_GW, Zn, O and H, at 450 eV, in a periodic amorphous cell of about 72 metal atoms, made self-consistent at the one k-point (¼, ¼, ¼). Each run begins with a rough one in PBEsol, which in a charged cell gives a BRMIX warning, as it starts from neutral atoms. Every run is a single point at a structure that r²SCAN relaxed in our DFT code, in a cell that a learned potential had quenched. A defect's structure is a minimum from a search about one site. It needn't be the lowest there, nor its charge the stable one. The cell has one defect for about 100 O, and a uniform background cancels any charge. Its O are matched to the perfect film's by the least movement, which also names any vacant site, and a distance from the defect is from the nearest of that site and its H. r²SCAN and LAK are meta-GGAs, and HSE06 is a screened hybrid. A shift is a core electron's binding energy, as XPS sees it, less its element's mean in the perfect cell. An initial-state shift has no hole, and is that of the depth of r²SCAN's 1s level, for the metals too. A shift with the hole comes from the cost in total energy of taking an electron from one atom's O 1s, In 3d, Ga 2p or Zn 2p shell and out of the cell, while the valence electrons relax, without spin, and the atoms and the other core electrons are held. That cost less the 1s level's depth is set against its mean over eight O, or two atoms of that metal, drawn at random from the perfect cell, and the difference is added to the initial-state shift. A defect's cell is aligned with the perfect one on the levels of the half of the atoms that lie furthest from the defect. The atoms described are any hydroxyl's O, the nearest metal to any H on metal and, where electrons are trapped, the nearby metal or pair of metals whose spheres gain most s electrons in r²SCAN. Beside an H, those must also match the metals that hold the electrons in our DFT code. If that leaves no O or no metal, the most changed one is added, which is that within 4 Å whose 1s level the defect moves most, up or down. In, Ga and Zn count as bonded to O within 2.65, 2.35 and 2.5 Å, and to H within 2.45, 2.2 and 2.25, and H to O within 1.3. An initial-state shift can have the wrong sign beside a defect: in our first 450 or so defects, r²SCAN's hole added 0.4 to 1.0 eV at a hydroxyl, and took 0.3 to 1.0 eV from a metal with trapped electrons, 0.2 ± 0.1 from a hydride's metal and 0.1 ± 0.2 from an O beside a vacancy. Beside a charged defect that was alone, with no free carriers, the shifts would be roughly 0.2 eV higher for each positive charge and lower for each negative one, which can be 100% of them, and that isn't added. The few drawn atoms leave the zero of the shifts with a hole unsure by about 0.04 eV, or 8% of a shift of 0.5 eV. In five defects' cells, a cutoff of 600 eV or four k-points moved r²SCAN's shifts by at most 0.01 eV, or 2% of their mean size. Between gases, such shifts were within about 5% of those of PySCF with all electrons, though each metal had only two or three gases. No larger cell was tried, and no second code has repeated a film. Against hydroxyls' measured O 1s shifts in eight crystalline hydroxides and oxyhydroxides, r²SCAN's were 14% (0.16 eV) off on average, mostly too small, which passes our bar of 25%. LAK's and HSE06's were 12% off. In amorphous InGaZnO₄, ZnGa₂O₄ and ZnAl₂O₄, seven separations of O 1s from a metal's line, less the same in that metal's own oxide, were 92% (0.23 eV) off in r²SCAN, which misses that bar, though the sources themselves scatter by 0.1 to 0.3 eV. The shifts of metal–metal bonds in GaSe and InSe had the right sign and were 33% too small, but are too few for a test. No shift at a vacancy or a hydride was checked."], "members": [{"r²SCAN": 1.18, "LAK": 1.35, "HSE06": 1.16}, {"member": "cell 1, site 157, O 73 (InGa)", "note": "Its form leaves a lasting rearrangement of the film.", "r²SCAN": 1.5, "LAK": 1.61, "HSE06": 1.51}, {"member": "cell 1, site 159, O 152 (In2Zn)", "r²SCAN": 1.13, "LAK": 1.26, "HSE06": 1.14}, {"member": "cell 1, site 94, O 94 (In2)", "r²SCAN": 1.27, "LAK": 1.44, "HSE06": 1.28}, {"member": "cell 2, site 109, O 127 (In2Ga)", "r²SCAN": 1.19, "LAK": 1.35, "HSE06": 1.22}, {"member": "cell 2, site 113, O 147 (In2)", "note": "Its form leaves a lasting rearrangement of the film.", "r²SCAN": 1.11, "LAK": 1.27, "HSE06": 1.13}, {"member": "cell 2, site 170, O 130 (InGa)", "r²SCAN": 1.68, "LAK": 1.84, "HSE06": 1.73}, {"member": "cell 2, site 82, O 72 (GaZn)", "r²SCAN": 1.94, "LAK": 2.06, "HSE06": 1.98}, {"member": "cell 3, site 118, O 169 (InGa)", "note": "Its form leaves a lasting rearrangement of the film.", "r²SCAN": 1.31, "LAK": 1.47, "HSE06": 1.34}, {"member": "cell 3, site 121, O 101 (In2Ga)", "r²SCAN": 1.8, "LAK": 1.95, "HSE06": 1.83}, {"member": "cell 3, site 129, O 91 (GaZn2)", "r²SCAN": 0.88, "LAK": 0.99, "HSE06": 0.87}, {"member": "cell 3, site 141, O 149 (In2Ga)", "r²SCAN": 1.85, "LAK": 1.99, "HSE06": 1.88}, {"member": "cell 4, site 122, O 80 (In2Ga)", "r²SCAN": 1.46, "LAK": 1.57, "HSE06": 1.46}, {"member": "cell 4, site 166, O 134 (In2Ga)", "r²SCAN": 2.05, "LAK": 2.2, "HSE06": 2.09}, {"member": "cell 4, site 167, O 121 (Zn2)", "r²SCAN": 0.76, "LAK": 0.88, "HSE06": 0.73}, {"member": "cell 4, site 78, O 98 (InZn)", "HSE06": 0.9}, {"member": "cell 5, site 109, O 124 (In2)", "r²SCAN": 0.9, "LAK": 1.04, "HSE06": 0.92}, {"member": "cell 5, site 110, O 145 (InGaZn)", "r²SCAN": 1.53, "LAK": 1.67, "HSE06": 1.54}, {"member": "cell 5, site 117, O 85 (In2)", "note": "Its form lies over another that a wider search found at its site.", "r²SCAN": 1.1, "LAK": 1.25, "HSE06": 1.11}, {"member": "cell 5, site 73, O 146 (In2Ga)", "r²SCAN": 2.18, "LAK": 2.34, "HSE06": 2.22}, {"member": "cell 6, site 108, O 153 (In2Zn)", "r²SCAN": 1.31, "LAK": 1.42, "HSE06": 1.33}, {"member": "cell 6, site 118, O 92 (In2Zn)", "r²SCAN": 1.56, "LAK": 1.69, "HSE06": 1.59}, {"member": "cell 6, site 150, O 106 (InGa)", "r²SCAN": 1.15, "LAK": 1.26, "HSE06": 1.15}, {"r²SCAN": 1.21, "LAK": 1.33, "HSE06": 1.21}, {"member": "cell 7, site 111, O 111 (In2Ga)", "r²SCAN": 1.36, "LAK": 1.48, "HSE06": 1.38}, {"member": "cell 7, site 76, O 99 (InGa)", "note": "Its form leaves a lasting rearrangement of the film.", "r²SCAN": 2.08, "LAK": 2.23, "HSE06": 2.12}, {"member": "cell 7, site 78, O 140 (InZn2)", "r²SCAN": 1.68, "LAK": 1.82, "HSE06": 1.69}, {"member": "cell 7, site 80, O 91 (In2Ga)", "r²SCAN": 1.5, "LAK": 1.65, "HSE06": 1.5}, {"r²SCAN": 1.62, "LAK": 1.74, "HSE06": 1.62}, {"member": "cell 8, site 126, O 159 (In4)", "r²SCAN": 1.21, "LAK": 1.34, "HSE06": 1.2}, {"member": "cell 8, site 129, O 109 (GaZn)", "r²SCAN": 1.43, "LAK": 1.56, "HSE06": 1.42}, {"member": "cell 8, site 85, O 153 (In3)", "r²SCAN": 1.41, "LAK": 1.54, "HSE06": 1.43}]}, {"quantity": "the O 1s shift of the most changed O within 4 Å at charge −1, with the hole, in eV", "methods_and_checks": ["Plane-wave PAW DFT in VASP 6.6.1, with the potentials In_d, Ga_d_GW, Zn, O and H, at 450 eV, in a periodic amorphous cell of about 72 metal atoms, made self-consistent at the one k-point (¼, ¼, ¼). Each run begins with a rough one in PBEsol, which in a charged cell gives a BRMIX warning, as it starts from neutral atoms. Every run is a single point at a structure that r²SCAN relaxed in our DFT code, in a cell that a learned potential had quenched. A defect's structure is a minimum from a search about one site. It needn't be the lowest there, nor its charge the stable one. The cell has one defect for about 100 O, and a uniform background cancels any charge. Its O are matched to the perfect film's by the least movement, which also names any vacant site, and a distance from the defect is from the nearest of that site and its H. r²SCAN and LAK are meta-GGAs, and HSE06 is a screened hybrid. A shift is a core electron's binding energy, as XPS sees it, less its element's mean in the perfect cell. An initial-state shift has no hole, and is that of the depth of r²SCAN's 1s level, for the metals too. A shift with the hole comes from the cost in total energy of taking an electron from one atom's O 1s, In 3d, Ga 2p or Zn 2p shell and out of the cell, while the valence electrons relax, without spin, and the atoms and the other core electrons are held. That cost less the 1s level's depth is set against its mean over eight O, or two atoms of that metal, drawn at random from the perfect cell, and the difference is added to the initial-state shift. A defect's cell is aligned with the perfect one on the levels of the half of the atoms that lie furthest from the defect. The atoms described are any hydroxyl's O, the nearest metal to any H on metal and, where electrons are trapped, the nearby metal or pair of metals whose spheres gain most s electrons in r²SCAN. Beside an H, those must also match the metals that hold the electrons in our DFT code. If that leaves no O or no metal, the most changed one is added, which is that within 4 Å whose 1s level the defect moves most, up or down. In, Ga and Zn count as bonded to O within 2.65, 2.35 and 2.5 Å, and to H within 2.45, 2.2 and 2.25, and H to O within 1.3. An initial-state shift can have the wrong sign beside a defect: in our first 450 or so defects, r²SCAN's hole added 0.4 to 1.0 eV at a hydroxyl, and took 0.3 to 1.0 eV from a metal with trapped electrons, 0.2 ± 0.1 from a hydride's metal and 0.1 ± 0.2 from an O beside a vacancy. Beside a charged defect that was alone, with no free carriers, the shifts would be roughly 0.2 eV higher for each positive charge and lower for each negative one, which can be 100% of them, and that isn't added. The few drawn atoms leave the zero of the shifts with a hole unsure by about 0.04 eV, or 8% of a shift of 0.5 eV. In five defects' cells, a cutoff of 600 eV or four k-points moved r²SCAN's shifts by at most 0.01 eV, or 2% of their mean size. Between gases, such shifts were within about 5% of those of PySCF with all electrons, though each metal had only two or three gases. No larger cell was tried, and no second code has repeated a film. Against hydroxyls' measured O 1s shifts in eight crystalline hydroxides and oxyhydroxides, r²SCAN's were 14% (0.16 eV) off on average, mostly too small, which passes our bar of 25%. LAK's and HSE06's were 12% off. In amorphous InGaZnO₄, ZnGa₂O₄ and ZnAl₂O₄, seven separations of O 1s from a metal's line, less the same in that metal's own oxide, were 92% (0.23 eV) off in r²SCAN, which misses that bar, though the sources themselves scatter by 0.1 to 0.3 eV. The shifts of metal–metal bonds in GaSe and InSe had the right sign and were 33% too small, but are too few for a test. No shift at a vacancy or a hydride was checked."], "members": [{"note": "Its form lies over another that a wider search found at its site. Its form is of a sort that usually isn't the lowest at this charge."}, {"member": "cell 1, site 157, O 110 (In2Ga)", "note": "Its form is of a sort that usually isn't the lowest at this charge.", "r²SCAN": -0.55, "LAK": -0.53, "HSE06": -0.59}, {"member": "cell 1, site 159, O 114 (In3Zn)", "note": "Its form is of a sort that usually isn't the lowest at this charge.", "r²SCAN": -0.84, "LAK": -0.85, "HSE06": -0.88}, {"member": "cell 1, site 94, O 90 (In3Zn)", "note": "Its form leaves a lasting rearrangement of the film. Its form is of a sort that usually isn't the lowest at this charge.", "LAK": -0.73, "HSE06": -0.72}, {"member": "cell 2, site 109, O 126 (Ga2Zn)", "note": "Its form is of a sort that usually isn't the lowest at this charge. Its form relaxes to another structure in HSE06.", "r²SCAN": 0.02, "LAK": 0.04, "HSE06": 0.02}, {"member": "cell 2, site 113, O 99 (In2GaZn)", "note": "Its form leaves a lasting rearrangement of the film. Its form is of a sort that usually isn't the lowest at this charge.", "r²SCAN": 0.75, "LAK": 0.77, "HSE06": 0.79}, {"member": "cell 2, site 170, O 164 (In2Ga)", "note": "Its form leaves a lasting rearrangement of the film. Its form is of a sort that usually isn't the lowest at this charge.", "r²SCAN": 0.01, "LAK": 0.03, "HSE06": 0.05}, {"member": "cell 2, site 82, O 173 (In5)", "note": "Its form is of a sort that usually isn't the lowest at this charge.", "r²SCAN": -0.2, "LAK": -0.19}, {"member": "cell 3, site 118, O 118 (In2Ga2)", "note": "Its form leaves a lasting rearrangement of the film. Its form is of a sort that usually isn't the lowest at this charge.", "r²SCAN": 0.17, "LAK": 0.18, "HSE06": 0.17}, {"member": "cell 3, site 121, O 161 (In2Ga)", "note": "Its form is of a sort that usually isn't the lowest at this charge.", "HSE06": -0.13}, {"member": "cell 3, site 129, O 88 (In2Ga)", "note": "Its form is of a sort that usually isn't the lowest at this charge.", "r²SCAN": 0.08, "LAK": 0.08, "HSE06": 0.11}, {"member": "cell 3, site 141, O 164 (In3Zn)", "note": "Its form leaves a lasting rearrangement of the film. Its form is of a sort that usually isn't the lowest at this charge.", "r²SCAN": -0.2, "LAK": -0.21, "HSE06": -0.2}, {"member": "cell 4, site 122, O 140 (InGa2)", "note": "Its form is of a sort that usually isn't the lowest at this charge.", "r²SCAN": -0.03, "LAK": -0.02, "HSE06": -0.04}, {"member": "cell 4, site 166, O 164 (InGa2Zn)", "note": "Its form is of a sort that usually isn't the lowest at this charge.", "LAK": -0.17, "HSE06": -0.19}, {"member": "cell 4, site 167, O 165 (Ga2Zn)", "note": "Its form is of a sort that usually isn't the lowest at this charge.", "r²SCAN": -0.46, "LAK": -0.5, "HSE06": -0.48}, {"member": "cell 4, site 78, O 96 (InGaZn)", "note": "Its form is of a sort that usually isn't the lowest at this charge.", "r²SCAN": -0.36, "LAK": -0.37, "HSE06": -0.38}, {"member": "cell 5, site 109, O 166 (In2Ga2)", "note": "Its form is of a sort that usually isn't the lowest at this charge.", "r²SCAN": 0.13, "LAK": 0.12}, {"member": "cell 5, site 110, O 81 (In3Ga)", "note": "Its form is of a sort that usually isn't the lowest at this charge.", "r²SCAN": -0.59, "LAK": -0.62, "HSE06": -0.6}, {"member": "cell 5, site 117, O 85 (In2Ga2)", "note": "Its form is of a sort that usually isn't the lowest at this charge.", "HSE06": -0.71}, {"member": "cell 5, site 73, O 156 (InGa2Zn)", "note": "Its form is of a sort that usually isn't the lowest at this charge.", "LAK": 0.24}, {"member": "cell 6, site 108, O 138 (In3Zn)", "note": "Its form is of a sort that usually isn't the lowest at this charge.", "r²SCAN": -0.17, "LAK": -0.2, "HSE06": -0.19}, {"member": "cell 6, site 118, O 92 (In3Zn)", "note": "Its form leaves a lasting rearrangement of the film. Its form is of a sort that usually isn't the lowest at this charge.", "r²SCAN": 0.11, "LAK": 0.1, "HSE06": 0.13}, {"member": "cell 6, site 150, O 86 (In3Zn2)", "note": "Its form is of a sort that usually isn't the lowest at this charge.", "r²SCAN": -0.44, "LAK": -0.49, "HSE06": -0.46}, {"member": "cell 6, site 85, O 138 (In2Ga)", "note": "Its form is of a sort that usually isn't the lowest at this charge.", "r²SCAN": -0.54, "LAK": -0.55, "HSE06": -0.54}, {"member": "cell 7, site 111, O 142 (In3Ga)", "note": "Its form is of a sort that usually isn't the lowest at this charge.", "r²SCAN": 0.19, "LAK": 0.19, "HSE06": 0.2}, {"member": "cell 7, site 76, O 76 (In3)", "note": "Its form leaves a lasting rearrangement of the film. Its form is of a sort that usually isn't the lowest at this charge.", "r²SCAN": -0.77, "LAK": -0.79, "HSE06": -0.77}, {"member": "cell 7, site 78, O 129 (In2Ga)", "note": "Its form is of a sort that usually isn't the lowest at this charge.", "r²SCAN": -0.1, "LAK": -0.12, "HSE06": -0.11}, {"member": "cell 7, site 80, O 148 (In3)", "note": "Its form leaves a lasting rearrangement of the film. Its form is of a sort that usually isn't the lowest at this charge.", "r²SCAN": -0.87, "LAK": -0.88, "HSE06": -0.9}, {"member": "cell 8, site 107, O 125 (In3Zn)", "note": "Its form is of a sort that usually isn't the lowest at this charge.", "r²SCAN": -0.78, "LAK": -0.84, "HSE06": -0.8}, {"member": "cell 8, site 126, O 75 (In2Ga2)", "note": "Its form leaves a lasting rearrangement of the film. Its form is of a sort that usually isn't the lowest at this charge.", "r²SCAN": 0.43, "LAK": 0.43, "HSE06": 0.43}, {"member": "cell 8, site 129, O 93 (In2Ga2)", "note": "Its form is of a sort that usually isn't the lowest at this charge.", "r²SCAN": -0.21, "LAK": -0.2, "HSE06": -0.23}, {"member": "cell 8, site 85, O 98 (InGaZn)", "note": "Its form is of a sort that usually isn't the lowest at this charge.", "r²SCAN": -0.38, "LAK": -0.37, "HSE06": -0.42}]}, {"quantity": "the Zn 2p shift of the nearest metal to an H on metal at charge −1, with the hole, in eV", "methods_and_checks": ["Plane-wave PAW DFT in VASP 6.6.1, with the potentials In_d, Ga_d_GW, Zn, O and H, at 450 eV, in a periodic amorphous cell of about 72 metal atoms, made self-consistent at the one k-point (¼, ¼, ¼). Each run begins with a rough one in PBEsol, which in a charged cell gives a BRMIX warning, as it starts from neutral atoms. Every run is a single point at a structure that r²SCAN relaxed in our DFT code, in a cell that a learned potential had quenched. A defect's structure is a minimum from a search about one site. It needn't be the lowest there, nor its charge the stable one. The cell has one defect for about 100 O, and a uniform background cancels any charge. Its O are matched to the perfect film's by the least movement, which also names any vacant site, and a distance from the defect is from the nearest of that site and its H. r²SCAN and LAK are meta-GGAs, and HSE06 is a screened hybrid. A shift is a core electron's binding energy, as XPS sees it, less its element's mean in the perfect cell. An initial-state shift has no hole, and is that of the depth of r²SCAN's 1s level, for the metals too. A shift with the hole comes from the cost in total energy of taking an electron from one atom's O 1s, In 3d, Ga 2p or Zn 2p shell and out of the cell, while the valence electrons relax, without spin, and the atoms and the other core electrons are held. That cost less the 1s level's depth is set against its mean over eight O, or two atoms of that metal, drawn at random from the perfect cell, and the difference is added to the initial-state shift. A defect's cell is aligned with the perfect one on the levels of the half of the atoms that lie furthest from the defect. The atoms described are any hydroxyl's O, the nearest metal to any H on metal and, where electrons are trapped, the nearby metal or pair of metals whose spheres gain most s electrons in r²SCAN. Beside an H, those must also match the metals that hold the electrons in our DFT code. If that leaves no O or no metal, the most changed one is added, which is that within 4 Å whose 1s level the defect moves most, up or down. In, Ga and Zn count as bonded to O within 2.65, 2.35 and 2.5 Å, and to H within 2.45, 2.2 and 2.25, and H to O within 1.3. An initial-state shift can have the wrong sign beside a defect: in our first 450 or so defects, r²SCAN's hole added 0.4 to 1.0 eV at a hydroxyl, and took 0.3 to 1.0 eV from a metal with trapped electrons, 0.2 ± 0.1 from a hydride's metal and 0.1 ± 0.2 from an O beside a vacancy. Beside a charged defect that was alone, with no free carriers, the shifts would be roughly 0.2 eV higher for each positive charge and lower for each negative one, which can be 100% of them, and that isn't added. The few drawn atoms leave the zero of the shifts with a hole unsure by about 0.04 eV, or 8% of a shift of 0.5 eV. In five defects' cells, a cutoff of 600 eV or four k-points moved r²SCAN's shifts by at most 0.01 eV, or 2% of their mean size. Between gases, such shifts were within about 5% of those of PySCF with all electrons, though each metal had only two or three gases. No larger cell was tried, and no second code has repeated a film. Against hydroxyls' measured O 1s shifts in eight crystalline hydroxides and oxyhydroxides, r²SCAN's were 14% (0.16 eV) off on average, mostly too small, which passes our bar of 25%. LAK's and HSE06's were 12% off. In amorphous InGaZnO₄, ZnGa₂O₄ and ZnAl₂O₄, seven separations of O 1s from a metal's line, less the same in that metal's own oxide, were 92% (0.23 eV) off in r²SCAN, which misses that bar, though the sources themselves scatter by 0.1 to 0.3 eV. The shifts of metal–metal bonds in GaSe and InSe had the right sign and were 33% too small, but are too few for a test. No shift at a vacancy or a hydride was checked."], "members": [{"note": "Its form lies over another that a wider search found at its site. Its form is of a sort that usually isn't the lowest at this charge."}, {"member": "cell 1, site 94, Zn 71 (4 O and 1 H)", "note": "Its form leaves a lasting rearrangement of the film. Its form is of a sort that usually isn't the lowest at this charge.", "r²SCAN": -0.2, "LAK": -0.21, "HSE06": -0.22}, {"member": "cell 6, site 108, Zn 61 (4 O and 1 H)", "note": "Its form is of a sort that usually isn't the lowest at this charge.", "r²SCAN": -0.23, "LAK": -0.24}, {"member": "cell 6, site 118, Zn 62 (3 O and 1 H)", "note": "Its form leaves a lasting rearrangement of the film. Its form is of a sort that usually isn't the lowest at this charge.", "r²SCAN": -0.03, "LAK": -0.08, "HSE06": -0.03}, {"member": "cell 6, site 85, Zn 63 (3 O and 1 H)", "note": "Its form is of a sort that usually isn't the lowest at this charge.", "LAK": 0.24}, {"member": "cell 7, site 78, Zn 67 (4 O and 1 H)", "note": "Its form is of a sort that usually isn't the lowest at this charge.", "HSE06": -0.17}, {"member": "cell 8, site 107, Zn 64 (4 O and 1 H)", "note": "Its form is of a sort that usually isn't the lowest at this charge.", "r²SCAN": -0.39, "LAK": -0.42, "HSE06": -0.42}]}, {"quantity": "the In 3d shift of the nearest metal to an H on metal at charge −1, with the hole, in eV", "methods_and_checks": ["Plane-wave PAW DFT in VASP 6.6.1, with the potentials In_d, Ga_d_GW, Zn, O and H, at 450 eV, in a periodic amorphous cell of about 72 metal atoms, made self-consistent at the one k-point (¼, ¼, ¼). Each run begins with a rough one in PBEsol, which in a charged cell gives a BRMIX warning, as it starts from neutral atoms. Every run is a single point at a structure that r²SCAN relaxed in our DFT code, in a cell that a learned potential had quenched. A defect's structure is a minimum from a search about one site. It needn't be the lowest there, nor its charge the stable one. The cell has one defect for about 100 O, and a uniform background cancels any charge. Its O are matched to the perfect film's by the least movement, which also names any vacant site, and a distance from the defect is from the nearest of that site and its H. r²SCAN and LAK are meta-GGAs, and HSE06 is a screened hybrid. A shift is a core electron's binding energy, as XPS sees it, less its element's mean in the perfect cell. An initial-state shift has no hole, and is that of the depth of r²SCAN's 1s level, for the metals too. A shift with the hole comes from the cost in total energy of taking an electron from one atom's O 1s, In 3d, Ga 2p or Zn 2p shell and out of the cell, while the valence electrons relax, without spin, and the atoms and the other core electrons are held. That cost less the 1s level's depth is set against its mean over eight O, or two atoms of that metal, drawn at random from the perfect cell, and the difference is added to the initial-state shift. A defect's cell is aligned with the perfect one on the levels of the half of the atoms that lie furthest from the defect. The atoms described are any hydroxyl's O, the nearest metal to any H on metal and, where electrons are trapped, the nearby metal or pair of metals whose spheres gain most s electrons in r²SCAN. Beside an H, those must also match the metals that hold the electrons in our DFT code. If that leaves no O or no metal, the most changed one is added, which is that within 4 Å whose 1s level the defect moves most, up or down. In, Ga and Zn count as bonded to O within 2.65, 2.35 and 2.5 Å, and to H within 2.45, 2.2 and 2.25, and H to O within 1.3. An initial-state shift can have the wrong sign beside a defect: in our first 450 or so defects, r²SCAN's hole added 0.4 to 1.0 eV at a hydroxyl, and took 0.3 to 1.0 eV from a metal with trapped electrons, 0.2 ± 0.1 from a hydride's metal and 0.1 ± 0.2 from an O beside a vacancy. Beside a charged defect that was alone, with no free carriers, the shifts would be roughly 0.2 eV higher for each positive charge and lower for each negative one, which can be 100% of them, and that isn't added. The few drawn atoms leave the zero of the shifts with a hole unsure by about 0.04 eV, or 8% of a shift of 0.5 eV. In five defects' cells, a cutoff of 600 eV or four k-points moved r²SCAN's shifts by at most 0.01 eV, or 2% of their mean size. Between gases, such shifts were within about 5% of those of PySCF with all electrons, though each metal had only two or three gases. No larger cell was tried, and no second code has repeated a film. Against hydroxyls' measured O 1s shifts in eight crystalline hydroxides and oxyhydroxides, r²SCAN's were 14% (0.16 eV) off on average, mostly too small, which passes our bar of 25%. LAK's and HSE06's were 12% off. In amorphous InGaZnO₄, ZnGa₂O₄ and ZnAl₂O₄, seven separations of O 1s from a metal's line, less the same in that metal's own oxide, were 92% (0.23 eV) off in r²SCAN, which misses that bar, though the sources themselves scatter by 0.1 to 0.3 eV. The shifts of metal–metal bonds in GaSe and InSe had the right sign and were 33% too small, but are too few for a test. No shift at a vacancy or a hydride was checked."], "members": [{"member": "cell 1, site 157, In 17 (4 O and 1 H)", "note": "Its form is of a sort that usually isn't the lowest at this charge.", "r²SCAN": -0.44, "LAK": -0.46, "HSE06": -0.52}, {"member": "cell 1, site 159, In 33 (6 O and 1 H)", "note": "Its form is of a sort that usually isn't the lowest at this charge.", "r²SCAN": -0.3, "LAK": -0.28, "HSE06": -0.38}, {"member": "cell 2, site 109, In 26 (5 O and 1 H)", "note": "Its form is of a sort that usually isn't the lowest at this charge. Its form relaxes to another structure in HSE06.", "r²SCAN": 0.05, "LAK": 0.07, "HSE06": 0.03}, {"member": "cell 2, site 82, In 1 (5 O and 1 H)", "note": "Its form is of a sort that usually isn't the lowest at this charge.", "r²SCAN": -0.43, "LAK": -0.47, "HSE06": -0.47}, {"member": "cell 3, site 118, In 29 (5 O and 1 H)", "note": "Its form leaves a lasting rearrangement of the film. Its form is of a sort that usually isn't the lowest at this charge.", "HSE06": 0.28}, {"member": "cell 3, site 141, In 28 (5 O and 1 H)", "note": "Its form leaves a lasting rearrangement of the film. Its form is of a sort that usually isn't the lowest at this charge.", "r²SCAN": 0.11, "LAK": 0.09}, {"member": "cell 4, site 122, In 0 (5 O and 1 H)", "note": "Its form is of a sort that usually isn't the lowest at this charge.", "LAK": -0.18, "HSE06": -0.17}, {"member": "cell 4, site 167, In 17 (4 O and 1 H)", "note": "Its form is of a sort that usually isn't the lowest at this charge.", "r²SCAN": -0.23}, {"member": "cell 4, site 78, In 27 (5 O and 1 H)", "note": "Its form is of a sort that usually isn't the lowest at this charge.", "r²SCAN": 0.04, "LAK": 0.03, "HSE06": 0.04}, {"member": "cell 5, site 110, In 10 (5 O and 1 H)", "note": "Its form is of a sort that usually isn't the lowest at this charge.", "r²SCAN": -0.79, "LAK": -0.84, "HSE06": -0.83}, {"member": "cell 6, site 150, In 34 (5 O and 1 H)", "note": "Its form is of a sort that usually isn't the lowest at this charge.", "r²SCAN": 0.33, "LAK": 0.33, "HSE06": 0.33}, {"member": "cell 7, site 111, In 28 (5 O and 1 H)", "note": "Its form is of a sort that usually isn't the lowest at this charge.", "r²SCAN": 0.09, "LAK": 0.07, "HSE06": 0.06}, {"member": "cell 7, site 76, In 31 (4 O and 1 H)", "note": "Its form leaves a lasting rearrangement of the film. Its form is of a sort that usually isn't the lowest at this charge.", "r²SCAN": 0.37, "LAK": 0.35, "HSE06": 0.37}, {"member": "cell 8, site 126, In 15 (5 O and 1 H)", "note": "Its form leaves a lasting rearrangement of the film. Its form is of a sort that usually isn't the lowest at this charge."}, {"member": "cell 8, site 129, In 21 (4 O and 1 H)", "note": "Its form is of a sort that usually isn't the lowest at this charge.", "LAK": -0.17, "HSE06": -0.13}, {"member": "cell 8, site 85, In 20 (4 O and 1 H)", "note": "Its form is of a sort that usually isn't the lowest at this charge.", "r²SCAN": -0.32, "LAK": -0.33, "HSE06": -0.34}]}, {"quantity": "the Ga 2p shift of the most changed metal within 4 Å at charge +1, with the hole, in eV", "methods_and_checks": ["Plane-wave PAW DFT in VASP 6.6.1, with the potentials In_d, Ga_d_GW, Zn, O and H, at 450 eV, in a periodic amorphous cell of about 72 metal atoms, made self-consistent at the one k-point (¼, ¼, ¼). Each run begins with a rough one in PBEsol, which in a charged cell gives a BRMIX warning, as it starts from neutral atoms. Every run is a single point at a structure that r²SCAN relaxed in our DFT code, in a cell that a learned potential had quenched. A defect's structure is a minimum from a search about one site. It needn't be the lowest there, nor its charge the stable one. The cell has one defect for about 100 O, and a uniform background cancels any charge. Its O are matched to the perfect film's by the least movement, which also names any vacant site, and a distance from the defect is from the nearest of that site and its H. r²SCAN and LAK are meta-GGAs, and HSE06 is a screened hybrid. A shift is a core electron's binding energy, as XPS sees it, less its element's mean in the perfect cell. An initial-state shift has no hole, and is that of the depth of r²SCAN's 1s level, for the metals too. A shift with the hole comes from the cost in total energy of taking an electron from one atom's O 1s, In 3d, Ga 2p or Zn 2p shell and out of the cell, while the valence electrons relax, without spin, and the atoms and the other core electrons are held. That cost less the 1s level's depth is set against its mean over eight O, or two atoms of that metal, drawn at random from the perfect cell, and the difference is added to the initial-state shift. A defect's cell is aligned with the perfect one on the levels of the half of the atoms that lie furthest from the defect. The atoms described are any hydroxyl's O, the nearest metal to any H on metal and, where electrons are trapped, the nearby metal or pair of metals whose spheres gain most s electrons in r²SCAN. Beside an H, those must also match the metals that hold the electrons in our DFT code. If that leaves no O or no metal, the most changed one is added, which is that within 4 Å whose 1s level the defect moves most, up or down. In, Ga and Zn count as bonded to O within 2.65, 2.35 and 2.5 Å, and to H within 2.45, 2.2 and 2.25, and H to O within 1.3. An initial-state shift can have the wrong sign beside a defect: in our first 450 or so defects, r²SCAN's hole added 0.4 to 1.0 eV at a hydroxyl, and took 0.3 to 1.0 eV from a metal with trapped electrons, 0.2 ± 0.1 from a hydride's metal and 0.1 ± 0.2 from an O beside a vacancy. Beside a charged defect that was alone, with no free carriers, the shifts would be roughly 0.2 eV higher for each positive charge and lower for each negative one, which can be 100% of them, and that isn't added. The few drawn atoms leave the zero of the shifts with a hole unsure by about 0.04 eV, or 8% of a shift of 0.5 eV. In five defects' cells, a cutoff of 600 eV or four k-points moved r²SCAN's shifts by at most 0.01 eV, or 2% of their mean size. Between gases, such shifts were within about 5% of those of PySCF with all electrons, though each metal had only two or three gases. No larger cell was tried, and no second code has repeated a film. Against hydroxyls' measured O 1s shifts in eight crystalline hydroxides and oxyhydroxides, r²SCAN's were 14% (0.16 eV) off on average, mostly too small, which passes our bar of 25%. LAK's and HSE06's were 12% off. In amorphous InGaZnO₄, ZnGa₂O₄ and ZnAl₂O₄, seven separations of O 1s from a metal's line, less the same in that metal's own oxide, were 92% (0.23 eV) off in r²SCAN, which misses that bar, though the sources themselves scatter by 0.1 to 0.3 eV. The shifts of metal–metal bonds in GaSe and InSe had the right sign and were 33% too small, but are too few for a test. No shift at a vacancy or a hydride was checked."], "members": [{"member": "cell 1, site 159, Ga 57 (4 O)", "r²SCAN": 0.34, "LAK": 0.32, "HSE06": 0.35}, {"member": "cell 1, site 94, Ga 44 (4 O)", "LAK": 0.2}, {"member": "cell 2, site 109, Ga 41 (4 O)", "r²SCAN": -0.35, "LAK": -0.38, "HSE06": -0.4}, {"member": "cell 2, site 82, Ga 45 (4 O)", "r²SCAN": 0.39, "LAK": 0.37, "HSE06": 0.38}, {"member": "cell 3, site 118, Ga 59 (5 O)", "note": "Its form leaves a lasting rearrangement of the film.", "r²SCAN": -0.11, "LAK": -0.09, "HSE06": -0.11}, {"member": "cell 3, site 141, Ga 58 (5 O)", "r²SCAN": 0.33, "LAK": 0.38, "HSE06": 0.34}, {"member": "cell 4, site 122, Ga 59 (4 O)", "r²SCAN": -0.07, "LAK": -0.08, "HSE06": -0.07}, {"member": "cell 4, site 166, Ga 39 (4 O)", "LAK": 0.24, "HSE06": 0.29}, {"member": "cell 4, site 167, Ga 59 (4 O)", "r²SCAN": 0.08, "LAK": 0.07, "HSE06": 0.09}, {"member": "cell 5, site 110, Ga 54 (5 O)", "r²SCAN": 0.21, "LAK": 0.24, "HSE06": 0.22}, {"member": "cell 5, site 117, Ga 45 (4 O)", "note": "Its form lies over another that a wider search found at its site.", "r²SCAN": 0.36, "LAK": 0.37, "HSE06": 0.35}, {"member": "cell 5, site 73, Ga 53 (4 O)", "r²SCAN": 0.42, "LAK": 0.43, "HSE06": 0.44}, {"member": "cell 6, site 150, Ga 59 (4 O)", "r²SCAN": 0.11, "LAK": 0.1, "HSE06": 0.12}, {"member": "cell 7, site 111, Ga 38 (5 O)", "r²SCAN": 0.02, "LAK": 0.06, "HSE06": 0.01}, {"member": "cell 7, site 78, Ga 58 (4 O)"}, {"member": "cell 8, site 129, Ga 39 (4 O)", "r²SCAN": 0.64, "LAK": 0.64, "HSE06": 0.68}]}, {"quantity": "the Ga 2p shift of the nearest metal to an H on metal at charge −1, with the hole, in eV", "methods_and_checks": ["Plane-wave PAW DFT in VASP 6.6.1, with the potentials In_d, Ga_d_GW, Zn, O and H, at 450 eV, in a periodic amorphous cell of about 72 metal atoms, made self-consistent at the one k-point (¼, ¼, ¼). Each run begins with a rough one in PBEsol, which in a charged cell gives a BRMIX warning, as it starts from neutral atoms. Every run is a single point at a structure that r²SCAN relaxed in our DFT code, in a cell that a learned potential had quenched. A defect's structure is a minimum from a search about one site. It needn't be the lowest there, nor its charge the stable one. The cell has one defect for about 100 O, and a uniform background cancels any charge. Its O are matched to the perfect film's by the least movement, which also names any vacant site, and a distance from the defect is from the nearest of that site and its H. r²SCAN and LAK are meta-GGAs, and HSE06 is a screened hybrid. A shift is a core electron's binding energy, as XPS sees it, less its element's mean in the perfect cell. An initial-state shift has no hole, and is that of the depth of r²SCAN's 1s level, for the metals too. A shift with the hole comes from the cost in total energy of taking an electron from one atom's O 1s, In 3d, Ga 2p or Zn 2p shell and out of the cell, while the valence electrons relax, without spin, and the atoms and the other core electrons are held. That cost less the 1s level's depth is set against its mean over eight O, or two atoms of that metal, drawn at random from the perfect cell, and the difference is added to the initial-state shift. A defect's cell is aligned with the perfect one on the levels of the half of the atoms that lie furthest from the defect. The atoms described are any hydroxyl's O, the nearest metal to any H on metal and, where electrons are trapped, the nearby metal or pair of metals whose spheres gain most s electrons in r²SCAN. Beside an H, those must also match the metals that hold the electrons in our DFT code. If that leaves no O or no metal, the most changed one is added, which is that within 4 Å whose 1s level the defect moves most, up or down. In, Ga and Zn count as bonded to O within 2.65, 2.35 and 2.5 Å, and to H within 2.45, 2.2 and 2.25, and H to O within 1.3. An initial-state shift can have the wrong sign beside a defect: in our first 450 or so defects, r²SCAN's hole added 0.4 to 1.0 eV at a hydroxyl, and took 0.3 to 1.0 eV from a metal with trapped electrons, 0.2 ± 0.1 from a hydride's metal and 0.1 ± 0.2 from an O beside a vacancy. Beside a charged defect that was alone, with no free carriers, the shifts would be roughly 0.2 eV higher for each positive charge and lower for each negative one, which can be 100% of them, and that isn't added. The few drawn atoms leave the zero of the shifts with a hole unsure by about 0.04 eV, or 8% of a shift of 0.5 eV. In five defects' cells, a cutoff of 600 eV or four k-points moved r²SCAN's shifts by at most 0.01 eV, or 2% of their mean size. Between gases, such shifts were within about 5% of those of PySCF with all electrons, though each metal had only two or three gases. No larger cell was tried, and no second code has repeated a film. Against hydroxyls' measured O 1s shifts in eight crystalline hydroxides and oxyhydroxides, r²SCAN's were 14% (0.16 eV) off on average, mostly too small, which passes our bar of 25%. LAK's and HSE06's were 12% off. In amorphous InGaZnO₄, ZnGa₂O₄ and ZnAl₂O₄, seven separations of O 1s from a metal's line, less the same in that metal's own oxide, were 92% (0.23 eV) off in r²SCAN, which misses that bar, though the sources themselves scatter by 0.1 to 0.3 eV. The shifts of metal–metal bonds in GaSe and InSe had the right sign and were 33% too small, but are too few for a test. No shift at a vacancy or a hydride was checked."], "members": [{"member": "cell 2, site 113, Ga 53 (4 O and 1 H)", "note": "Its form leaves a lasting rearrangement of the film. Its form is of a sort that usually isn't the lowest at this charge.", "r²SCAN": -0.21, "LAK": -0.17, "HSE06": -0.24}, {"member": "cell 2, site 170, Ga 52 (4 O and 1 H)", "note": "Its form leaves a lasting rearrangement of the film. Its form is of a sort that usually isn't the lowest at this charge.", "r²SCAN": -0.2, "LAK": -0.18}, {"member": "cell 3, site 121, Ga 37 (4 O and 1 H)", "note": "Its form is of a sort that usually isn't the lowest at this charge.", "r²SCAN": -0.31, "LAK": -0.3, "HSE06": -0.32}, {"member": "cell 3, site 129, Ga 56 (3 O and 1 H)", "note": "Its form is of a sort that usually isn't the lowest at this charge.", "HSE06": -0.18}, {"member": "cell 4, site 166, Ga 58 (5 O and 1 H)", "note": "Its form is of a sort that usually isn't the lowest at this charge.", "r²SCAN": -0.45, "LAK": -0.39, "HSE06": -0.48}, {"member": "cell 5, site 109, Ga 39 (4 O and 1 H)", "note": "Its form is of a sort that usually isn't the lowest at this charge.", "LAK": -0.13}, {"member": "cell 5, site 117, Ga 47 (5 O and 1 H)", "note": "Its form is of a sort that usually isn't the lowest at this charge.", "r²SCAN": -0.33, "LAK": -0.31, "HSE06": -0.34}, {"member": "cell 5, site 73, Ga 42 (3 O and 1 H)", "note": "Its form is of a sort that usually isn't the lowest at this charge.", "LAK": -0.2, "HSE06": -0.18}, {"member": "cell 7, site 80, Ga 54 (3 O and 1 H)", "note": "Its form leaves a lasting rearrangement of the film. Its form is of a sort that usually isn't the lowest at this charge.", "r²SCAN": 0.1, "LAK": 0.08, "HSE06": 0.06}]}, {"quantity": "the Ga 2p shift of a metal with a share of the trapped electrons at charge −1 (with two electrons trapped on metals), with the hole, in eV", "methods_and_checks": ["Plane-wave PAW DFT in VASP 6.6.1, with the potentials In_d, Ga_d_GW, Zn, O and H, at 450 eV, in a periodic amorphous cell of about 72 metal atoms, made self-consistent at the one k-point (¼, ¼, ¼). Each run begins with a rough one in PBEsol, which in a charged cell gives a BRMIX warning, as it starts from neutral atoms. Every run is a single point at a structure that r²SCAN relaxed in our DFT code, in a cell that a learned potential had quenched. A defect's structure is a minimum from a search about one site. It needn't be the lowest there, nor its charge the stable one. The cell has one defect for about 100 O, and a uniform background cancels any charge. Its O are matched to the perfect film's by the least movement, which also names any vacant site, and a distance from the defect is from the nearest of that site and its H. r²SCAN and LAK are meta-GGAs, and HSE06 is a screened hybrid. A shift is a core electron's binding energy, as XPS sees it, less its element's mean in the perfect cell. An initial-state shift has no hole, and is that of the depth of r²SCAN's 1s level, for the metals too. A shift with the hole comes from the cost in total energy of taking an electron from one atom's O 1s, In 3d, Ga 2p or Zn 2p shell and out of the cell, while the valence electrons relax, without spin, and the atoms and the other core electrons are held. That cost less the 1s level's depth is set against its mean over eight O, or two atoms of that metal, drawn at random from the perfect cell, and the difference is added to the initial-state shift. A defect's cell is aligned with the perfect one on the levels of the half of the atoms that lie furthest from the defect. The atoms described are any hydroxyl's O, the nearest metal to any H on metal and, where electrons are trapped, the nearby metal or pair of metals whose spheres gain most s electrons in r²SCAN. Beside an H, those must also match the metals that hold the electrons in our DFT code. If that leaves no O or no metal, the most changed one is added, which is that within 4 Å whose 1s level the defect moves most, up or down. In, Ga and Zn count as bonded to O within 2.65, 2.35 and 2.5 Å, and to H within 2.45, 2.2 and 2.25, and H to O within 1.3. An initial-state shift can have the wrong sign beside a defect: in our first 450 or so defects, r²SCAN's hole added 0.4 to 1.0 eV at a hydroxyl, and took 0.3 to 1.0 eV from a metal with trapped electrons, 0.2 ± 0.1 from a hydride's metal and 0.1 ± 0.2 from an O beside a vacancy. Beside a charged defect that was alone, with no free carriers, the shifts would be roughly 0.2 eV higher for each positive charge and lower for each negative one, which can be 100% of them, and that isn't added. The few drawn atoms leave the zero of the shifts with a hole unsure by about 0.04 eV, or 8% of a shift of 0.5 eV. In five defects' cells, a cutoff of 600 eV or four k-points moved r²SCAN's shifts by at most 0.01 eV, or 2% of their mean size. Between gases, such shifts were within about 5% of those of PySCF with all electrons, though each metal had only two or three gases. No larger cell was tried, and no second code has repeated a film. Against hydroxyls' measured O 1s shifts in eight crystalline hydroxides and oxyhydroxides, r²SCAN's were 14% (0.16 eV) off on average, mostly too small, which passes our bar of 25%. LAK's and HSE06's were 12% off. In amorphous InGaZnO₄, ZnGa₂O₄ and ZnAl₂O₄, seven separations of O 1s from a metal's line, less the same in that metal's own oxide, were 92% (0.23 eV) off in r²SCAN, which misses that bar, though the sources themselves scatter by 0.1 to 0.3 eV. The shifts of metal–metal bonds in GaSe and InSe had the right sign and were 33% too small, but are too few for a test. No shift at a vacancy or a hydride was checked."], "members": [{"member": "cell 4, site 122, Ga 45 (3 O)", "note": "Its form is shallow in r²SCAN, and may ionise in a larger cell. Its form lies over another that a wider search found at its site. Its form is of a sort that in HSE06 is almost never as stable as charge +1, except in Ga-rich films with no In.", "r²SCAN": -0.76, "LAK": -0.8, "HSE06": -0.85}, {"member": "cell 4, site 167, Ga 59 (3 O)", "note": "Its form is shallow in r²SCAN, and may ionise in a larger cell. Its form is of a sort that in HSE06 is almost never as stable as charge +1, except in Ga-rich films with no In. Its form relaxes to another structure in HSE06.", "r²SCAN": -0.46, "LAK": -0.53, "HSE06": -0.49}, {"member": "cell 4, site 78, Ga 41 (3 O)", "note": "Its form is shallow in r²SCAN, and may ionise in a larger cell. Its form leaves a lasting rearrangement of the film. Its form is of a sort that in HSE06 is almost never as stable as charge +1, except in Ga-rich films with no In.", "r²SCAN": -0.86, "LAK": -0.91, "HSE06": -0.98}, {"member": "cell 5, site 73, Ga 42 (3 O)", "note": "Its form is shallow in r²SCAN, and may ionise in a larger cell. Its form lies over another that a wider search found at its site. Its form is of a sort that in HSE06 is almost never as stable as charge +1, except in Ga-rich films with no In.", "r²SCAN": -1.29, "LAK": -1.41, "HSE06": -1.56}, {"member": "cell 6, site 85, Ga 48 (3 O)", "note": "Its form leaves a lasting rearrangement of the film. Its form lies over another that a wider search found at its site. Its form is of a sort that in HSE06 is almost never as stable as charge +1, except in Ga-rich films with no In.", "r²SCAN": -0.42, "LAK": -0.43, "HSE06": -0.44}], "agreement": {"margin": 0.05, "all methods": {"on_each_member's_sign": {"agree": 5, "disagree": 0}, "on_each_pair's_order": {"agree": 9, "disagree": 0, "too_close_to_tell": 1}}, "LAK against r²SCAN": {"on_each_member's_sign": {"agree": 5, "disagree": 0}, "on_each_pair's_order": {"agree": 9, "disagree": 0, "too_close_to_tell": 1}, "mean_difference": -0.058, "mean_absolute_difference_as_percent_of_the_mean_size": 7.7, "mean_absolute_difference_in_changes_between_members_as_percent_of_their_mean_size": 11.7}, "HSE06 against r²SCAN": {"on_each_member's_sign": {"agree": 5, "disagree": 0}, "on_each_pair's_order": {"agree": 9, "disagree": 0, "too_close_to_tell": 1}, "mean_difference": -0.106, "mean_absolute_difference_as_percent_of_the_mean_size": 14.0, "mean_absolute_difference_in_changes_between_members_as_percent_of_their_mean_size": 27.6}}}, {"quantity": "the Zn 2p shift of a metal with a share of the trapped electrons at charge −1 (with two electrons trapped on metals), with the hole, in eV", "methods_and_checks": ["Plane-wave PAW DFT in VASP 6.6.1, with the potentials In_d, Ga_d_GW, Zn, O and H, at 450 eV, in a periodic amorphous cell of about 72 metal atoms, made self-consistent at the one k-point (¼, ¼, ¼). Each run begins with a rough one in PBEsol, which in a charged cell gives a BRMIX warning, as it starts from neutral atoms. Every run is a single point at a structure that r²SCAN relaxed in our DFT code, in a cell that a learned potential had quenched. A defect's structure is a minimum from a search about one site. It needn't be the lowest there, nor its charge the stable one. The cell has one defect for about 100 O, and a uniform background cancels any charge. Its O are matched to the perfect film's by the least movement, which also names any vacant site, and a distance from the defect is from the nearest of that site and its H. r²SCAN and LAK are meta-GGAs, and HSE06 is a screened hybrid. A shift is a core electron's binding energy, as XPS sees it, less its element's mean in the perfect cell. An initial-state shift has no hole, and is that of the depth of r²SCAN's 1s level, for the metals too. A shift with the hole comes from the cost in total energy of taking an electron from one atom's O 1s, In 3d, Ga 2p or Zn 2p shell and out of the cell, while the valence electrons relax, without spin, and the atoms and the other core electrons are held. That cost less the 1s level's depth is set against its mean over eight O, or two atoms of that metal, drawn at random from the perfect cell, and the difference is added to the initial-state shift. A defect's cell is aligned with the perfect one on the levels of the half of the atoms that lie furthest from the defect. The atoms described are any hydroxyl's O, the nearest metal to any H on metal and, where electrons are trapped, the nearby metal or pair of metals whose spheres gain most s electrons in r²SCAN. Beside an H, those must also match the metals that hold the electrons in our DFT code. If that leaves no O or no metal, the most changed one is added, which is that within 4 Å whose 1s level the defect moves most, up or down. In, Ga and Zn count as bonded to O within 2.65, 2.35 and 2.5 Å, and to H within 2.45, 2.2 and 2.25, and H to O within 1.3. An initial-state shift can have the wrong sign beside a defect: in our first 450 or so defects, r²SCAN's hole added 0.4 to 1.0 eV at a hydroxyl, and took 0.3 to 1.0 eV from a metal with trapped electrons, 0.2 ± 0.1 from a hydride's metal and 0.1 ± 0.2 from an O beside a vacancy. Beside a charged defect that was alone, with no free carriers, the shifts would be roughly 0.2 eV higher for each positive charge and lower for each negative one, which can be 100% of them, and that isn't added. The few drawn atoms leave the zero of the shifts with a hole unsure by about 0.04 eV, or 8% of a shift of 0.5 eV. In five defects' cells, a cutoff of 600 eV or four k-points moved r²SCAN's shifts by at most 0.01 eV, or 2% of their mean size. Between gases, such shifts were within about 5% of those of PySCF with all electrons, though each metal had only two or three gases. No larger cell was tried, and no second code has repeated a film. Against hydroxyls' measured O 1s shifts in eight crystalline hydroxides and oxyhydroxides, r²SCAN's were 14% (0.16 eV) off on average, mostly too small, which passes our bar of 25%. LAK's and HSE06's were 12% off. In amorphous InGaZnO₄, ZnGa₂O₄ and ZnAl₂O₄, seven separations of O 1s from a metal's line, less the same in that metal's own oxide, were 92% (0.23 eV) off in r²SCAN, which misses that bar, though the sources themselves scatter by 0.1 to 0.3 eV. The shifts of metal–metal bonds in GaSe and InSe had the right sign and were 33% too small, but are too few for a test. No shift at a vacancy or a hydride was checked."], "members": [{"member": "cell 4, site 167, Zn 65 (3 O)", "note": "Its form is shallow in r²SCAN, and may ionise in a larger cell. Its form is of a sort that in HSE06 is almost never as stable as charge +1, except in Ga-rich films with no In. Its form relaxes to another structure in HSE06.", "r²SCAN": 0.07, "LAK": -0.01, "HSE06": 0.01}, {"member": "cell 4, site 78, Zn 64 (3 O)", "note": "Its form is shallow in r²SCAN, and may ionise in a larger cell. Its form leaves a lasting rearrangement of the film. Its form is of a sort that in HSE06 is almost never as stable as charge +1, except in Ga-rich films with no In.", "r²SCAN": -0.31, "LAK": -0.44, "HSE06": -0.42}], "agreement": {"margin": 0.05, "all methods": {"on_each_member's_sign": {"agree": 1, "disagree": 0, "too_close_to_tell": 1}, "on_each_pair's_order": {"agree": 1, "disagree": 0}}, "LAK against r²SCAN": {"on_each_member's_sign": {"agree": 1, "disagree": 0, "too_close_to_tell": 1}, "on_each_pair's_order": {"agree": 1, "disagree": 0}, "mean_difference": -0.105, "mean_absolute_difference_as_percent_of_the_mean_size": 55.3, "mean_absolute_difference_in_changes_between_members_as_percent_of_their_mean_size": 13.2}, "HSE06 against r²SCAN": {"on_each_member's_sign": {"agree": 1, "disagree": 0, "too_close_to_tell": 1}, "on_each_pair's_order": {"agree": 1, "disagree": 0}, "mean_difference": -0.085, "mean_absolute_difference_as_percent_of_the_mean_size": 44.7, "mean_absolute_difference_in_changes_between_members_as_percent_of_their_mean_size": 13.2}}}, {"quantity": "the Zn 2p shift of the most changed metal within 4 Å at charge +1, with the hole, in eV", "methods_and_checks": ["Plane-wave PAW DFT in VASP 6.6.1, with the potentials In_d, Ga_d_GW, Zn, O and H, at 450 eV, in a periodic amorphous cell of about 72 metal atoms, made self-consistent at the one k-point (¼, ¼, ¼). Each run begins with a rough one in PBEsol, which in a charged cell gives a BRMIX warning, as it starts from neutral atoms. Every run is a single point at a structure that r²SCAN relaxed in our DFT code, in a cell that a learned potential had quenched. A defect's structure is a minimum from a search about one site. It needn't be the lowest there, nor its charge the stable one. The cell has one defect for about 100 O, and a uniform background cancels any charge. Its O are matched to the perfect film's by the least movement, which also names any vacant site, and a distance from the defect is from the nearest of that site and its H. r²SCAN and LAK are meta-GGAs, and HSE06 is a screened hybrid. A shift is a core electron's binding energy, as XPS sees it, less its element's mean in the perfect cell. An initial-state shift has no hole, and is that of the depth of r²SCAN's 1s level, for the metals too. A shift with the hole comes from the cost in total energy of taking an electron from one atom's O 1s, In 3d, Ga 2p or Zn 2p shell and out of the cell, while the valence electrons relax, without spin, and the atoms and the other core electrons are held. That cost less the 1s level's depth is set against its mean over eight O, or two atoms of that metal, drawn at random from the perfect cell, and the difference is added to the initial-state shift. A defect's cell is aligned with the perfect one on the levels of the half of the atoms that lie furthest from the defect. The atoms described are any hydroxyl's O, the nearest metal to any H on metal and, where electrons are trapped, the nearby metal or pair of metals whose spheres gain most s electrons in r²SCAN. Beside an H, those must also match the metals that hold the electrons in our DFT code. If that leaves no O or no metal, the most changed one is added, which is that within 4 Å whose 1s level the defect moves most, up or down. In, Ga and Zn count as bonded to O within 2.65, 2.35 and 2.5 Å, and to H within 2.45, 2.2 and 2.25, and H to O within 1.3. An initial-state shift can have the wrong sign beside a defect: in our first 450 or so defects, r²SCAN's hole added 0.4 to 1.0 eV at a hydroxyl, and took 0.3 to 1.0 eV from a metal with trapped electrons, 0.2 ± 0.1 from a hydride's metal and 0.1 ± 0.2 from an O beside a vacancy. Beside a charged defect that was alone, with no free carriers, the shifts would be roughly 0.2 eV higher for each positive charge and lower for each negative one, which can be 100% of them, and that isn't added. The few drawn atoms leave the zero of the shifts with a hole unsure by about 0.04 eV, or 8% of a shift of 0.5 eV. In five defects' cells, a cutoff of 600 eV or four k-points moved r²SCAN's shifts by at most 0.01 eV, or 2% of their mean size. Between gases, such shifts were within about 5% of those of PySCF with all electrons, though each metal had only two or three gases. No larger cell was tried, and no second code has repeated a film. Against hydroxyls' measured O 1s shifts in eight crystalline hydroxides and oxyhydroxides, r²SCAN's were 14% (0.16 eV) off on average, mostly too small, which passes our bar of 25%. LAK's and HSE06's were 12% off. In amorphous InGaZnO₄, ZnGa₂O₄ and ZnAl₂O₄, seven separations of O 1s from a metal's line, less the same in that metal's own oxide, were 92% (0.23 eV) off in r²SCAN, which misses that bar, though the sources themselves scatter by 0.1 to 0.3 eV. The shifts of metal–metal bonds in GaSe and InSe had the right sign and were 33% too small, but are too few for a test. No shift at a vacancy or a hydride was checked."], "members": [{"member": "cell 4, site 78, Zn 64 (3 O)"}, {"member": "cell 6, site 108, Zn 61 (4 O)", "r²SCAN": 0.36, "LAK": 0.39, "HSE06": 0.36}, {"member": "cell 6, site 118, Zn 62 (4 O)", "HSE06": 0.18}, {"member": "cell 7, site 76, Zn 63 (4 O)", "note": "Its form leaves a lasting rearrangement of the film.", "r²SCAN": 0.29, "LAK": 0.3, "HSE06": 0.32}]}]}